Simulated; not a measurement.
{"series": "Quadrupole couplings: added H atoms in amorphous In–Ga–Zn oxide (In:Ga:Zn = 2:2:1)", "what_changes": "the site", "about": "These values are gathered from the members' own records, and the series may have further members that aren't given here. A pair of members is compared in the methods that have both. The methods disagree on it if two put it in opposite orders, each by more than any stated margin, and it's otherwise too close to tell if one is within that margin. Signs are counted likewise. A percentage is null where the mean size is within the margin. Agreement between methods doesn't show that they're right.", "quantities": [{"quantity": "the size of ²H's C_Q at an H on metal at charge −1, in MHz", "methods_and_checks": ["Plane-wave PAW DFT in VASP 6.6.1, with the potentials In_d, Ga_d_GW, Zn, O and H, at 450 eV, in a periodic amorphous cell of about 72 metal atoms, made self-consistent at the one k-point (¼, ¼, ¼). Each run begins with a rough one in PBEsol, which in a charged cell gives a BRMIX warning, as it starts from neutral atoms. Every run is a single point at a structure that r²SCAN relaxed in our DFT code, in a cell that a learned potential had quenched. A defect's structure is a minimum from a search about one site. It needn't be the lowest there, nor its charge the stable one. Its O are matched to the perfect film's by the least movement, which also names any vacant site, and a distance from the defect is from the nearest of that site and its H. r²SCAN and LAK are meta-GGAs, and HSE06 is a screened hybrid. A quadrupole coupling, as NMR sees it, is C_Q = eQV_zz/h, where V_zz is the largest principal value in size of the electric field gradient at the nucleus, with the atoms at rest and no spin. η is that tensor's asymmetry, from 0 to 1, and near 1 the sign of C_Q means little. Phys. 116, 1328, 2018), the last good to 8%. The cores are frozen, so their polarisation is left out. The atoms described are any H, any hydroxyl's O, the nearest metal to any H on metal and, where electrons are trapped, the nearby metal or pair of metals whose spheres gain most s electrons in r²SCAN. Beside an H, those must also match the metals that hold the electrons in our DFT code. If that leaves no O or no metal, the most changed one is added, which is that within 4 Å whose 1s level the defect moves most, up or down. In, Ga and Zn count as bonded to O within 2.65, 2.35 and 2.5 Å, and to H within 2.45, 2.2 and 2.25, and H to O within 1.3. Against PySCF's r²SCAN with all electrons in 11 small molecules, the gradients at In, Ga and Zn were on average 10 to 12% too small with the usual potentials, and 2 to 4% with semicore ones, which free the next s and p shells. With either they were about 4% too small at O, and 3% too large at H. In four cells of amorphous InGaZnO₄, semicore potentials raised In's by 10%, Ga's by 9% and Zn's by 4%. No value here is corrected for that. In five defects' cells with the usual potentials, a cutoff of 600 eV or four k-points moved an element's in r²SCAN by under 1% on average. No larger cell was tried, and no second code has repeated a film. Against seven measured couplings of Zn, Ga and O in crystalline oxides and hydroxides, r²SCAN's median miss was 20%, which misses our bar of 15%, LAK's 20% and HSE06's 18%. r²SCAN's were 20 to 26% too small at three Ga, 43% at the one Zn, and up to 17% too large at three O. With semicore potentials, which we tried afterwards, its median miss was 18%. We found none at In or H, or in a film."], "members": [{"note": "Its form is of a sort that usually isn't the lowest at this charge.", "r²SCAN": 0.081, "LAK": 0.084, "HSE06": 0.083}, {"note": "Its form is of a sort that usually isn't the lowest at this charge.", "r²SCAN": 0.06, "LAK": 0.062, "HSE06": 0.061}, {"note": "Its form is of a sort that usually isn't the lowest at this charge.", "r²SCAN": 0.063, "LAK": 0.065, "HSE06": 0.065}, {"note": "Its form is of a sort that usually isn't the lowest at this charge.", "r²SCAN": 0.042, "LAK": 0.044, "HSE06": 0.044}, {"note": "Its form leaves a lasting rearrangement of the film. Its form is of a sort that usually isn't the lowest at this charge.", "r²SCAN": 0.038, "LAK": 0.04, "HSE06": 0.039}, {"note": "Its form is of a sort that usually isn't the lowest at this charge. Its form relaxes to another structure in HSE06.", "r²SCAN": 0.057, "LAK": 0.06, "HSE06": 0.057}, {"note": "Its form is of a sort that usually isn't the lowest at this charge.", "r²SCAN": 0.014, "LAK": 0.014, "HSE06": 0.015}, {"note": "Its form leaves a lasting rearrangement of the film. Its form is of a sort that usually isn't the lowest at this charge.", "r²SCAN": 0.059, "LAK": 0.061, "HSE06": 0.06}, {"note": "Its form is of a sort that usually isn't the lowest at this charge.", "r²SCAN": 0.034, "LAK": 0.035, "HSE06": 0.035}, {"note": "Its form is of a sort that usually isn't the lowest at this charge.", "r²SCAN": 0.047, "LAK": 0.05, "HSE06": 0.049}, {"note": "Its form is of a sort that usually isn't the lowest at this charge.", "r²SCAN": 0.032, "LAK": 0.033, "HSE06": 0.033}, {"note": "Its form leaves a lasting rearrangement of the film. Its form is of a sort that usually isn't the lowest at this charge.", "r²SCAN": 0.063, "LAK": 0.065, "HSE06": 0.065}, {"note": "Its form leaves a lasting rearrangement of the film. Its form is of a sort that usually isn't the lowest at this charge.", "r²SCAN": 0.074, "LAK": 0.077, "HSE06": 0.074}, {"note": "Its form leaves a lasting rearrangement of the film. Its form is of a sort that usually isn't the lowest at this charge.", "r²SCAN": 0.055, "LAK": 0.058, "HSE06": 0.056}, {"note": "Its form is of a sort that usually isn't the lowest at this charge.", "r²SCAN": 0.077, "LAK": 0.08, "HSE06": 0.078}, {"note": "Its form is of a sort that usually isn't the lowest at this charge.", "r²SCAN": 0.063, "LAK": 0.066, "HSE06": 0.065}, {"note": "Its form is of a sort that usually isn't the lowest at this charge.", "r²SCAN": 0.086, "LAK": 0.089, "HSE06": 0.088}, {"note": "Its form leaves a lasting rearrangement of the film. Its form is of a sort that usually isn't the lowest at this charge.", "r²SCAN": 0.067, "LAK": 0.069, "HSE06": 0.067}, {"note": "Its form is of a sort that usually isn't the lowest at this charge.", "r²SCAN": 0.052, "LAK": 0.053, "HSE06": 0.053}, {"note": "Its form leaves a lasting rearrangement of the film. Its form is of a sort that usually isn't the lowest at this charge.", "r²SCAN": 0.056, "LAK": 0.058, "HSE06": 0.058}, {"note": "Its form is of a sort that usually isn't the lowest at this charge.", "r²SCAN": 0.033, "LAK": 0.035, "HSE06": 0.035}, {"note": "Its form is of a sort that usually isn't the lowest at this charge.", "r²SCAN": 0.063, "LAK": 0.066, "HSE06": 0.065}, {"note": "Its form leaves a lasting rearrangement of the film. Its form is of a sort that usually isn't the lowest at this charge.", "r²SCAN": 0.062, "LAK": 0.064, "HSE06": 0.064}, {"note": "Its form leaves a lasting rearrangement of the film. Its form is of a sort that usually isn't the lowest at this charge.", "r²SCAN": 0.084, "LAK": 0.087, "HSE06": 0.084}, {"note": "Its form is of a sort that usually isn't the lowest at this charge.", "r²SCAN": 0.031, "LAK": 0.032, "HSE06": 0.032}, {"note": "Its form is of a sort that usually isn't the lowest at this charge.", "r²SCAN": 0.057, "LAK": 0.06, "HSE06": 0.059}, {"note": "Its form is of a sort that usually isn't the lowest at this charge.", "r²SCAN": 0.046, "LAK": 0.049, "HSE06": 0.048}, {"note": "Its form leaves a lasting rearrangement of the film. Its form is of a sort that usually isn't the lowest at this charge.", "r²SCAN": 0.065, "LAK": 0.068, "HSE06": 0.068}, {"note": "Its form is of a sort that usually isn't the lowest at this charge.", "r²SCAN": 0.033, "LAK": 0.034, "HSE06": 0.034}, {"note": "Its form is of a sort that usually isn't the lowest at this charge.", "r²SCAN": 0.062, "LAK": 0.064, "HSE06": 0.064}, {"note": "Its form leaves a lasting rearrangement of the film. Its form is of a sort that usually isn't the lowest at this charge.", "r²SCAN": 0.061, "LAK": 0.064, "HSE06": 0.061}, {"note": "Its form leaves a lasting rearrangement of the film. Its form is of a sort that usually isn't the lowest at this charge.", "r²SCAN": 0.055, "LAK": 0.058, "HSE06": 0.056}], "agreement": {"margin": 0.002, "all methods": {"on_each_member's_sign": {"agree": 32, "disagree": 0}, "on_each_pair's_order": {"agree": 433, "disagree": 0, "too_close_to_tell": 63}}, "LAK against r²SCAN": {"on_each_member's_sign": {"agree": 32, "disagree": 0}, "on_each_pair's_order": {"agree": 440, "disagree": 0}, "mean_difference": 0.00225, "mean_absolute_difference_as_percent_of_the_mean_size": 4.1, "mean_absolute_difference_in_changes_between_members_as_percent_of_their_mean_size": 4.7}, "HSE06 against r²SCAN": {"on_each_member's_sign": {"agree": 32, "disagree": 0}, "on_each_pair's_order": {"agree": 434, "disagree": 0, "too_close_to_tell": 62}, "mean_difference": 0.00134, "mean_absolute_difference_as_percent_of_the_mean_size": 2.4, "mean_absolute_difference_in_changes_between_members_as_percent_of_their_mean_size": 4.5}}}, {"quantity": "the size of ²H's C_Q at a hydroxyl's H at charge +1, in MHz", "methods_and_checks": ["Plane-wave PAW DFT in VASP 6.6.1, with the potentials In_d, Ga_d_GW, Zn, O and H, at 450 eV, in a periodic amorphous cell of about 72 metal atoms, made self-consistent at the one k-point (¼, ¼, ¼). Each run begins with a rough one in PBEsol, which in a charged cell gives a BRMIX warning, as it starts from neutral atoms. Every run is a single point at a structure that r²SCAN relaxed in our DFT code, in a cell that a learned potential had quenched. A defect's structure is a minimum from a search about one site. It needn't be the lowest there, nor its charge the stable one. Its O are matched to the perfect film's by the least movement, which also names any vacant site, and a distance from the defect is from the nearest of that site and its H. r²SCAN and LAK are meta-GGAs, and HSE06 is a screened hybrid. A quadrupole coupling, as NMR sees it, is C_Q = eQV_zz/h, where V_zz is the largest principal value in size of the electric field gradient at the nucleus, with the atoms at rest and no spin. η is that tensor's asymmetry, from 0 to 1, and near 1 the sign of C_Q means little. Phys. 116, 1328, 2018), the last good to 8%. The cores are frozen, so their polarisation is left out. The atoms described are any H, any hydroxyl's O, the nearest metal to any H on metal and, where electrons are trapped, the nearby metal or pair of metals whose spheres gain most s electrons in r²SCAN. Beside an H, those must also match the metals that hold the electrons in our DFT code. If that leaves no O or no metal, the most changed one is added, which is that within 4 Å whose 1s level the defect moves most, up or down. In, Ga and Zn count as bonded to O within 2.65, 2.35 and 2.5 Å, and to H within 2.45, 2.2 and 2.25, and H to O within 1.3. Against PySCF's r²SCAN with all electrons in 11 small molecules, the gradients at In, Ga and Zn were on average 10 to 12% too small with the usual potentials, and 2 to 4% with semicore ones, which free the next s and p shells. With either they were about 4% too small at O, and 3% too large at H. In four cells of amorphous InGaZnO₄, semicore potentials raised In's by 10%, Ga's by 9% and Zn's by 4%. No value here is corrected for that. In five defects' cells with the usual potentials, a cutoff of 600 eV or four k-points moved an element's in r²SCAN by under 1% on average. No larger cell was tried, and no second code has repeated a film. Against seven measured couplings of Zn, Ga and O in crystalline oxides and hydroxides, r²SCAN's median miss was 20%, which misses our bar of 15%, LAK's 20% and HSE06's 18%. r²SCAN's were 20 to 26% too small at three Ga, 43% at the one Zn, and up to 17% too large at three O. With semicore potentials, which we tried afterwards, its median miss was 18%. We found none at In or H, or in a film."], "members": [{"r²SCAN": 0.278, "LAK": 0.277, "HSE06": 0.28}, {"note": "Its form leaves a lasting rearrangement of the film.", "r²SCAN": 0.269, "LAK": 0.268, "HSE06": 0.271}, {"note": "Its form leaves a lasting rearrangement of the film. Its form lies over another that a wider search found at its site.", "r²SCAN": 0.18, "LAK": 0.177, "HSE06": 0.18}, {"note": "Its form lies over another that a wider search found at its site.", "r²SCAN": 0.276, "LAK": 0.276, "HSE06": 0.277}, {"note": "Its form leaves a lasting rearrangement of the film.", "r²SCAN": 0.222}, {"r²SCAN": 0.209, "LAK": 0.208, "HSE06": 0.21}, {"note": "Its form leaves a lasting rearrangement of the film.", "r²SCAN": 0.298, "LAK": 0.299, "HSE06": 0.3}, {"r²SCAN": 0.171, "LAK": 0.168, "HSE06": 0.171}, {"note": "Its form leaves a lasting rearrangement of the film.", "r²SCAN": 0.266, "LAK": 0.266, "HSE06": 0.268}, {"r²SCAN": 0.265, "LAK": 0.264, "HSE06": 0.266}, {"r²SCAN": 0.207, "HSE06": 0.207}, {"note": "Its form leaves a lasting rearrangement of the film.", "r²SCAN": 0.159, "LAK": 0.153, "HSE06": 0.159}, {"r²SCAN": 0.258, "LAK": 0.258, "HSE06": 0.259}, {"r²SCAN": 0.275, "LAK": 0.274, "HSE06": 0.276}, {"r²SCAN": 0.231, "LAK": 0.23, "HSE06": 0.232}, {"r²SCAN": 0.272, "LAK": 0.272, "HSE06": 0.273}, {"r²SCAN": 0.227, "HSE06": 0.227}, {"r²SCAN": 0.212, "LAK": 0.21, "HSE06": 0.213}, {"note": "Its form leaves a lasting rearrangement of the film.", "r²SCAN": 0.227, "HSE06": 0.227}, {"note": "Its form leaves a lasting rearrangement of the film. Its form lies over another that a wider search found at its site.", "r²SCAN": 0.259, "LAK": 0.258, "HSE06": 0.261}, {"HSE06": 0.236}, {"r²SCAN": 0.224, "LAK": 0.222, "HSE06": 0.224}, {"r²SCAN": 0.274, "LAK": 0.274, "HSE06": 0.276}, {"r²SCAN": 0.25, "LAK": 0.25, "HSE06": 0.252}, {"r²SCAN": 0.254, "LAK": 0.253, "HSE06": 0.256}, {"note": "Its form leaves a lasting rearrangement of the film.", "r²SCAN": 0.278, "LAK": 0.278, "HSE06": 0.28}, {"r²SCAN": 0.217, "LAK": 0.216, "HSE06": 0.218}, {"note": "Its form leaves a lasting rearrangement of the film.", "r²SCAN": 0.153, "HSE06": 0.153}, {"r²SCAN": 0.261, "LAK": 0.261, "HSE06": 0.263}]}, {"quantity": "the size of ²H's C_Q at a hydroxyl's H at charge −1 (with two electrons trapped on metals), in MHz", "methods_and_checks": ["Plane-wave PAW DFT in VASP 6.6.1, with the potentials In_d, Ga_d_GW, Zn, O and H, at 450 eV, in a periodic amorphous cell of about 72 metal atoms, made self-consistent at the one k-point (¼, ¼, ¼). Each run begins with a rough one in PBEsol, which in a charged cell gives a BRMIX warning, as it starts from neutral atoms. Every run is a single point at a structure that r²SCAN relaxed in our DFT code, in a cell that a learned potential had quenched. A defect's structure is a minimum from a search about one site. It needn't be the lowest there, nor its charge the stable one. Its O are matched to the perfect film's by the least movement, which also names any vacant site, and a distance from the defect is from the nearest of that site and its H. r²SCAN and LAK are meta-GGAs, and HSE06 is a screened hybrid. A quadrupole coupling, as NMR sees it, is C_Q = eQV_zz/h, where V_zz is the largest principal value in size of the electric field gradient at the nucleus, with the atoms at rest and no spin. η is that tensor's asymmetry, from 0 to 1, and near 1 the sign of C_Q means little. Phys. 116, 1328, 2018), the last good to 8%. The cores are frozen, so their polarisation is left out. The atoms described are any H, any hydroxyl's O, the nearest metal to any H on metal and, where electrons are trapped, the nearby metal or pair of metals whose spheres gain most s electrons in r²SCAN. Beside an H, those must also match the metals that hold the electrons in our DFT code. If that leaves no O or no metal, the most changed one is added, which is that within 4 Å whose 1s level the defect moves most, up or down. In, Ga and Zn count as bonded to O within 2.65, 2.35 and 2.5 Å, and to H within 2.45, 2.2 and 2.25, and H to O within 1.3. Against PySCF's r²SCAN with all electrons in 11 small molecules, the gradients at In, Ga and Zn were on average 10 to 12% too small with the usual potentials, and 2 to 4% with semicore ones, which free the next s and p shells. With either they were about 4% too small at O, and 3% too large at H. In four cells of amorphous InGaZnO₄, semicore potentials raised In's by 10%, Ga's by 9% and Zn's by 4%. No value here is corrected for that. In five defects' cells with the usual potentials, a cutoff of 600 eV or four k-points moved an element's in r²SCAN by under 1% on average. No larger cell was tried, and no second code has repeated a film. Against seven measured couplings of Zn, Ga and O in crystalline oxides and hydroxides, r²SCAN's median miss was 20%, which misses our bar of 15%, LAK's 20% and HSE06's 18%. r²SCAN's were 20 to 26% too small at three Ga, 43% at the one Zn, and up to 17% too large at three O. With semicore potentials, which we tried afterwards, its median miss was 18%. We found none at In or H, or in a film."], "members": [{"note": "Its form is shallow in r²SCAN, and may ionise in a larger cell. Its form is of a sort that in HSE06 is almost never as stable as charge +1, except in Ga-rich films with no In.", "r²SCAN": 0.228, "LAK": 0.227, "HSE06": 0.23}, {"note": "Its form leaves a lasting rearrangement of the film. Its form is of a sort that in HSE06 is almost never as stable as charge +1, except in Ga-rich films with no In.", "r²SCAN": 0.31, "LAK": 0.311, "HSE06": 0.313}, {"note": "Its form is shallow in r²SCAN, and may ionise in a larger cell. Its form is of a sort that in HSE06 is almost never as stable as charge +1, except in Ga-rich films with no In.", "r²SCAN": 0.207, "HSE06": 0.208}, {"note": "Its form is of a sort that in HSE06 is almost never as stable as charge +1, except in Ga-rich films with no In.", "r²SCAN": 0.277, "LAK": 0.277, "HSE06": 0.278}, {"note": "Its form leaves a lasting rearrangement of the film. Its form is of a sort that in HSE06 is almost never as stable as charge +1, except in Ga-rich films with no In.", "r²SCAN": 0.289, "LAK": 0.289, "HSE06": 0.292}, {"note": "Its form is of a sort that in HSE06 is almost never as stable as charge +1, except in Ga-rich films with no In.", "r²SCAN": 0.285, "LAK": 0.285, "HSE06": 0.287}, {"note": "Its form is of a sort that in HSE06 is almost never as stable as charge +1, except in Ga-rich films with no In.", "r²SCAN": 0.185, "LAK": 0.182, "HSE06": 0.186}, {"note": "Its form leaves a lasting rearrangement of the film. Its form is of a sort that in HSE06 is almost never as stable as charge +1, except in Ga-rich films with no In.", "HSE06": 0.226}, {"note": "Its form is shallow in r²SCAN, and may ionise in a larger cell. Its form lies over another that a wider search found at its site. Its form is of a sort that in HSE06 is almost never as stable as charge +1, except in Ga-rich films with no In.", "r²SCAN": 0.208, "LAK": 0.207, "HSE06": 0.209}, {"note": "Its form leaves a lasting rearrangement of the film. Its form is of a sort that in HSE06 is almost never as stable as charge +1, except in Ga-rich films with no In.", "r²SCAN": 0.286, "LAK": 0.286, "HSE06": 0.288}, {"note": "Its form is of a sort that in HSE06 is almost never as stable as charge +1, except in Ga-rich films with no In. Its form relaxes to another structure in HSE06.", "r²SCAN": 0.219, "LAK": 0.217}, {"note": "Its form is shallow in r²SCAN, and may ionise in a larger cell. Its form lies over another that a wider search found at its site. Its form is of a sort that in HSE06 is almost never as stable as charge +1, except in Ga-rich films with no In.", "r²SCAN": 0.231, "LAK": 0.23, "HSE06": 0.232}, {"note": "Its form leaves a lasting rearrangement of the film. Its form is of a sort that in HSE06 is almost never as stable as charge +1, except in Ga-rich films with no In.", "r²SCAN": 0.292, "LAK": 0.292, "HSE06": 0.295}, {"note": "Its form is shallow in r²SCAN, and may ionise in a larger cell. Its form leaves a lasting rearrangement of the film. Its form lies over another that a wider search found at its site. Its form is of a sort that in HSE06 is almost never as stable as charge +1, except in Ga-rich films with no In.", "r²SCAN": 0.26, "LAK": 0.26, "HSE06": 0.261}, {"note": "Its form leaves a lasting rearrangement of the film. Its form is of a sort that in HSE06 is almost never as stable as charge +1, except in Ga-rich films with no In.", "r²SCAN": 0.271, "LAK": 0.271, "HSE06": 0.273}, {"note": "Its form is shallow in r²SCAN, and may ionise in a larger cell. Its form is of a sort that in HSE06 is almost never as stable as charge +1, except in Ga-rich films with no In.", "r²SCAN": 0.24, "LAK": 0.239, "HSE06": 0.241}, {"note": "Its form is shallow in r²SCAN, and may ionise in a larger cell. Its form lies over another that a wider search found at its site. Its form is of a sort that in HSE06 is almost never as stable as charge +1, except in Ga-rich films with no In.", "r²SCAN": 0.238, "LAK": 0.236, "HSE06": 0.24}, {"note": "Its form is shallow in r²SCAN, and may ionise in a larger cell. Its form leaves a lasting rearrangement of the film. Its form is of a sort that in HSE06 is almost never as stable as charge +1, except in Ga-rich films with no In."}, {"note": "Its form is shallow in r²SCAN, and may ionise in a larger cell. Its form is of a sort that in HSE06 is almost never as stable as charge +1, except in Ga-rich films with no In.", "r²SCAN": 0.116, "LAK": 0.11, "HSE06": 0.115}, {"note": "Its form is shallow in r²SCAN, and may ionise in a larger cell. Its form is of a sort that in HSE06 is almost never as stable as charge +1, except in Ga-rich films with no In.", "r²SCAN": 0.188, "LAK": 0.185, "HSE06": 0.188}, {"note": "Its form lies over another that a wider search found at its site. Its form is of a sort that in HSE06 is almost never as stable as charge +1, except in Ga-rich films with no In. Its form relaxes to another structure in HSE06.", "r²SCAN": 0.196, "LAK": 0.193}, {"note": "Its form leaves a lasting rearrangement of the film. Its form is of a sort that in HSE06 is almost never as stable as charge +1, except in Ga-rich films with no In. Its form relaxes to another structure in HSE06.", "r²SCAN": 0.207, "HSE06": 0.208}, {"note": "Its form is of a sort that in HSE06 is almost never as stable as charge +1, except in Ga-rich films with no In.", "r²SCAN": 0.248, "LAK": 0.248, "HSE06": 0.249}, {"note": "Its form is of a sort that in HSE06 is almost never as stable as charge +1, except in Ga-rich films with no In.", "r²SCAN": 0.278, "LAK": 0.277}, {"note": "Its form is of a sort that in HSE06 is almost never as stable as charge +1, except in Ga-rich films with no In."}, {"note": "Its form is of a sort that in HSE06 is almost never as stable as charge +1, except in Ga-rich films with no In."}, {"note": "Its form is of a sort that in HSE06 is almost never as stable as charge +1, except in Ga-rich films with no In.", "LAK": 0.241}, {"note": "Its form leaves a lasting rearrangement of the film. Its form is of a sort that in HSE06 is almost never as stable as charge +1, except in Ga-rich films with no In."}, {"note": "Its form leaves a lasting rearrangement of the film. Its form lies over another that a wider search found at its site. Its form is of a sort that in HSE06 is almost never as stable as charge +1, except in Ga-rich films with no In.", "r²SCAN": 0.263, "LAK": 0.262, "HSE06": 0.266}, {"note": "Its form leaves a lasting rearrangement of the film. Its form lies over another that a wider search found at its site. Its form is of a sort that in HSE06 is almost never as stable as charge +1, except in Ga-rich films with no In. Its form relaxes to another structure in HSE06.", "r²SCAN": 0.214, "LAK": 0.212, "HSE06": 0.214}, {"note": "Its form leaves a lasting rearrangement of the film. Its form is of a sort that in HSE06 is almost never as stable as charge +1, except in Ga-rich films with no In.", "r²SCAN": 0.285, "LAK": 0.285, "HSE06": 0.287}, {"note": "Its form is of a sort that in HSE06 is almost never as stable as charge +1, except in Ga-rich films with no In.", "r²SCAN": 0.217, "LAK": 0.216, "HSE06": 0.219}, {"note": "Its form leaves a lasting rearrangement of the film. Its form is of a sort that in HSE06 is almost never as stable as charge +1, except in Ga-rich films with no In.", "r²SCAN": 0.229, "LAK": 0.227, "HSE06": 0.229}]}, {"quantity": "the size of ¹¹⁵In's C_Q at a metal with a share of the trapped electrons at charge −1 (with two electrons trapped on metals), in MHz", "methods_and_checks": ["Plane-wave PAW DFT in VASP 6.6.1, with the potentials In_d, Ga_d_GW, Zn, O and H, at 450 eV, in a periodic amorphous cell of about 72 metal atoms, made self-consistent at the one k-point (¼, ¼, ¼). Each run begins with a rough one in PBEsol, which in a charged cell gives a BRMIX warning, as it starts from neutral atoms. Every run is a single point at a structure that r²SCAN relaxed in our DFT code, in a cell that a learned potential had quenched. A defect's structure is a minimum from a search about one site. It needn't be the lowest there, nor its charge the stable one. Its O are matched to the perfect film's by the least movement, which also names any vacant site, and a distance from the defect is from the nearest of that site and its H. r²SCAN and LAK are meta-GGAs, and HSE06 is a screened hybrid. A quadrupole coupling, as NMR sees it, is C_Q = eQV_zz/h, where V_zz is the largest principal value in size of the electric field gradient at the nucleus, with the atoms at rest and no spin. η is that tensor's asymmetry, from 0 to 1, and near 1 the sign of C_Q means little. Phys. 116, 1328, 2018), the last good to 8%. The cores are frozen, so their polarisation is left out. The atoms described are any H, any hydroxyl's O, the nearest metal to any H on metal and, where electrons are trapped, the nearby metal or pair of metals whose spheres gain most s electrons in r²SCAN. Beside an H, those must also match the metals that hold the electrons in our DFT code. If that leaves no O or no metal, the most changed one is added, which is that within 4 Å whose 1s level the defect moves most, up or down. In, Ga and Zn count as bonded to O within 2.65, 2.35 and 2.5 Å, and to H within 2.45, 2.2 and 2.25, and H to O within 1.3. Against PySCF's r²SCAN with all electrons in 11 small molecules, the gradients at In, Ga and Zn were on average 10 to 12% too small with the usual potentials, and 2 to 4% with semicore ones, which free the next s and p shells. With either they were about 4% too small at O, and 3% too large at H. In four cells of amorphous InGaZnO₄, semicore potentials raised In's by 10%, Ga's by 9% and Zn's by 4%. No value here is corrected for that. In five defects' cells with the usual potentials, a cutoff of 600 eV or four k-points moved an element's in r²SCAN by under 1% on average. No larger cell was tried, and no second code has repeated a film. Against seven measured couplings of Zn, Ga and O in crystalline oxides and hydroxides, r²SCAN's median miss was 20%, which misses our bar of 15%, LAK's 20% and HSE06's 18%. r²SCAN's were 20 to 26% too small at three Ga, 43% at the one Zn, and up to 17% too large at three O. With semicore potentials, which we tried afterwards, its median miss was 18%. We found none at In or H, or in a film."], "members": [{"member": "cell 1, site 134, In 10 (5 O)", "note": "Its form is shallow in r²SCAN, and may ionise in a larger cell. Its form is of a sort that in HSE06 is almost never as stable as charge +1, except in Ga-rich films with no In.", "r²SCAN": 117.0, "LAK": 106.0}, {"member": "cell 1, site 134, In 7 (5 O)", "note": "Its form is shallow in r²SCAN, and may ionise in a larger cell. Its form is of a sort that in HSE06 is almost never as stable as charge +1, except in Ga-rich films with no In.", "r²SCAN": 303.0, "LAK": 311.0, "HSE06": 325.0}, {"member": "cell 1, site 137, In 6 (3 O)", "note": "Its form leaves a lasting rearrangement of the film. Its form is of a sort that in HSE06 is almost never as stable as charge +1, except in Ga-rich films with no In.", "r²SCAN": 219.0, "LAK": 238.0, "HSE06": 234.0}, {"member": "cell 1, site 86, In 1 (4 O)", "note": "Its form is shallow in r²SCAN, and may ionise in a larger cell. Its form is of a sort that in HSE06 is almost never as stable as charge +1, except in Ga-rich films with no In.", "r²SCAN": 255.0, "LAK": 271.0, "HSE06": 273.0}, {"member": "cell 1, site 86, In 11 (4 O)", "note": "Its form is shallow in r²SCAN, and may ionise in a larger cell. Its form is of a sort that in HSE06 is almost never as stable as charge +1, except in Ga-rich films with no In.", "r²SCAN": 137.0, "LAK": 147.0, "HSE06": 148.0}, {"member": "cell 1, site 90, In 8 (3 O)", "note": "Its form is of a sort that in HSE06 is almost never as stable as charge +1, except in Ga-rich films with no In.", "r²SCAN": 303.0, "LAK": 308.0, "HSE06": 319.0}, {"member": "cell 2, site 108, In 13 (4 O)", "note": "Its form leaves a lasting rearrangement of the film. Its form is of a sort that in HSE06 is almost never as stable as charge +1, except in Ga-rich films with no In.", "r²SCAN": 288.0, "LAK": 302.0, "HSE06": 310.0}, {"member": "cell 2, site 108, In 19 (5 O)", "note": "Its form leaves a lasting rearrangement of the film. Its form is of a sort that in HSE06 is almost never as stable as charge +1, except in Ga-rich films with no In.", "r²SCAN": 261.0, "LAK": 272.0, "HSE06": 280.0}, {"member": "cell 2, site 127, In 24 (3 O)", "note": "Its form is of a sort that in HSE06 is almost never as stable as charge +1, except in Ga-rich films with no In.", "r²SCAN": 366.0, "LAK": 370.0, "HSE06": 384.0}, {"member": "cell 2, site 139, In 2 (3 O)", "note": "Its form is of a sort that in HSE06 is almost never as stable as charge +1, except in Ga-rich films with no In.", "r²SCAN": 333.0, "LAK": 335.0, "HSE06": 352.0}, {"note": "Its form is shallow in r²SCAN, and may ionise in a larger cell. Its form lies over another that a wider search found at its site. Its form is of a sort that in HSE06 is almost never as stable as charge +1, except in Ga-rich films with no In.", "r²SCAN": 330.0, "HSE06": 360.0}, {"member": "cell 3, site 164, In 12 (4 O)", "note": "Its form leaves a lasting rearrangement of the film. Its form is of a sort that in HSE06 is almost never as stable as charge +1, except in Ga-rich films with no In.", "r²SCAN": 268.0, "HSE06": 288.0}, {"member": "cell 3, site 164, In 17 (5 O)", "note": "Its form leaves a lasting rearrangement of the film. Its form is of a sort that in HSE06 is almost never as stable as charge +1, except in Ga-rich films with no In.", "r²SCAN": 175.0, "LAK": 190.0, "HSE06": 188.0}, {"member": "cell 3, site 73, In 22 (5 O)", "note": "Its form is of a sort that in HSE06 is almost never as stable as charge +1, except in Ga-rich films with no In. Its form relaxes to another structure in HSE06.", "r²SCAN": 175.0, "LAK": 186.0, "HSE06": 189.0}, {"member": "cell 3, site 80, In 18 (3 O)", "note": "Its form is shallow in r²SCAN, and may ionise in a larger cell. Its form lies over another that a wider search found at its site. Its form is of a sort that in HSE06 is almost never as stable as charge +1, except in Ga-rich films with no In.", "r²SCAN": 349.0, "LAK": 362.0, "HSE06": 376.0}, {"member": "cell 3, site 80, In 19 (5 O)", "note": "Its form is shallow in r²SCAN, and may ionise in a larger cell. Its form lies over another that a wider search found at its site. Its form is of a sort that in HSE06 is almost never as stable as charge +1, except in Ga-rich films with no In.", "r²SCAN": 181.0, "LAK": 186.0, "HSE06": 195.0}, {"member": "cell 4, site 114, In 9 (4 O)", "note": "Its form leaves a lasting rearrangement of the film. Its form is of a sort that in HSE06 is almost never as stable as charge +1, except in Ga-rich films with no In.", "r²SCAN": 279.0, "LAK": 278.0, "HSE06": 293.0}, {"member": "cell 4, site 126, In 0 (3 O)", "note": "Its form is shallow in r²SCAN, and may ionise in a larger cell. Its form leaves a lasting rearrangement of the film. Its form lies over another that a wider search found at its site. Its form is of a sort that in HSE06 is almost never as stable as charge +1, except in Ga-rich films with no In.", "r²SCAN": 286.0, "LAK": 293.0, "HSE06": 304.0}, {"member": "cell 4, site 142, In 3 (5 O)", "note": "Its form leaves a lasting rearrangement of the film. Its form is of a sort that in HSE06 is almost never as stable as charge +1, except in Ga-rich films with no In.", "r²SCAN": 316.0, "LAK": 328.0, "HSE06": 340.0}, {"member": "cell 4, site 80, In 16 (3 O)", "note": "Its form is shallow in r²SCAN, and may ionise in a larger cell. Its form is of a sort that in HSE06 is almost never as stable as charge +1, except in Ga-rich films with no In.", "r²SCAN": 284.0, "LAK": 301.0, "HSE06": 309.0}, {"member": "cell 4, site 80, In 24 (5 O)", "note": "Its form is shallow in r²SCAN, and may ionise in a larger cell. Its form is of a sort that in HSE06 is almost never as stable as charge +1, except in Ga-rich films with no In.", "r²SCAN": 199.0, "LAK": 203.0, "HSE06": 213.0}, {"member": "cell 5, site 118, In 23 (4 O)", "note": "Its form is shallow in r²SCAN, and may ionise in a larger cell. Its form lies over another that a wider search found at its site. Its form is of a sort that in HSE06 is almost never as stable as charge +1, except in Ga-rich films with no In.", "r²SCAN": 245.0, "LAK": 253.0, "HSE06": 264.0}, {"member": "cell 5, site 118, In 26 (5 O)", "note": "Its form is shallow in r²SCAN, and may ionise in a larger cell. Its form lies over another that a wider search found at its site. Its form is of a sort that in HSE06 is almost never as stable as charge +1, except in Ga-rich films with no In.", "r²SCAN": 122.0, "LAK": 139.0}, {"member": "cell 5, site 84, In 10 (5 O)", "note": "Its form is shallow in r²SCAN, and may ionise in a larger cell. Its form is of a sort that in HSE06 is almost never as stable as charge +1, except in Ga-rich films with no In.", "r²SCAN": 277.0, "LAK": 294.0, "HSE06": 300.0}, {"note": "Its form lies over another that a wider search found at its site. Its form is of a sort that in HSE06 is almost never as stable as charge +1, except in Ga-rich films with no In. Its form relaxes to another structure in HSE06.", "r²SCAN": 287.0, "LAK": 293.0}, {"member": "cell 6, site 159, In 4 (4 O)", "note": "Its form leaves a lasting rearrangement of the film. Its form is of a sort that in HSE06 is almost never as stable as charge +1, except in Ga-rich films with no In. Its form relaxes to another structure in HSE06.", "r²SCAN": 468.0, "LAK": 481.0, "HSE06": 496.0}, {"member": "cell 6, site 159, In 7 (4 O)", "note": "Its form leaves a lasting rearrangement of the film. Its form is of a sort that in HSE06 is almost never as stable as charge +1, except in Ga-rich films with no In. Its form relaxes to another structure in HSE06.", "r²SCAN": 114.0, "HSE06": 118.0}, {"member": "cell 6, site 74, In 0 (3 O)", "note": "Its form is of a sort that in HSE06 is almost never as stable as charge +1, except in Ga-rich films with no In.", "r²SCAN": 330.0, "HSE06": 352.0}, {"member": "cell 6, site 84, In 26 (4 O)", "note": "Its form is of a sort that in HSE06 is almost never as stable as charge +1, except in Ga-rich films with no In.", "r²SCAN": 239.0, "LAK": 243.0, "HSE06": 255.0}, {"note": "Its form is of a sort that in HSE06 is almost never as stable as charge +1, except in Ga-rich films with no In."}, {"note": "Its form is of a sort that in HSE06 is almost never as stable as charge +1, except in Ga-rich films with no In."}, {"note": "Its form is of a sort that in HSE06 is almost never as stable as charge +1, except in Ga-rich films with no In."}, {"member": "cell 7, site 162, In 27 (4 O)", "note": "Its form is of a sort that in HSE06 is almost never as stable as charge +1, except in Ga-rich films with no In.", "r²SCAN": 332.0, "LAK": 340.0, "HSE06": 355.0}, {"member": "cell 7, site 88, In 27 (4 O)", "note": "Its form leaves a lasting rearrangement of the film. Its form is of a sort that in HSE06 is almost never as stable as charge +1, except in Ga-rich films with no In."}, {"member": "cell 8, site 118, In 2 (4 O)", "note": "Its form leaves a lasting rearrangement of the film. Its form lies over another that a wider search found at its site. Its form is of a sort that in HSE06 is almost never as stable as charge +1, except in Ga-rich films with no In.", "r²SCAN": 172.0, "LAK": 174.0, "HSE06": 175.0}, {"member": "cell 8, site 157, In 21 (4 O)", "note": "Its form leaves a lasting rearrangement of the film. Its form lies over another that a wider search found at its site. Its form is of a sort that in HSE06 is almost never as stable as charge +1, except in Ga-rich films with no In. Its form relaxes to another structure in HSE06.", "r²SCAN": 351.0, "HSE06": 373.0}, {"member": "cell 8, site 157, from a search of the whole cell, In 0 (4 O)", "note": "Its form leaves a lasting rearrangement of the film. Its form is of a sort that in HSE06 is almost never as stable as charge +1, except in Ga-rich films with no In.", "r²SCAN": 408.0, "LAK": 421.0, "HSE06": 434.0}, {"member": "cell 8, site 164, In 1 (4 O)", "note": "Its form is of a sort that in HSE06 is almost never as stable as charge +1, except in Ga-rich films with no In.", "r²SCAN": 122.0, "LAK": 126.0}, {"member": "cell 8, site 164, In 2 (3 O)", "note": "Its form is of a sort that in HSE06 is almost never as stable as charge +1, except in Ga-rich films with no In.", "LAK": 271.0}, {"member": "cell 8, site 84, In 26 (4 O)", "note": "Its form leaves a lasting rearrangement of the film. Its form is of a sort that in HSE06 is almost never as stable as charge +1, except in Ga-rich films with no In.", "r²SCAN": 207.0, "LAK": 210.0, "HSE06": 222.0}]}, {"quantity": "the size of ¹¹⁵In's C_Q at the most changed metal within 4 Å at charge +1, in MHz", "methods_and_checks": ["Plane-wave PAW DFT in VASP 6.6.1, with the potentials In_d, Ga_d_GW, Zn, O and H, at 450 eV, in a periodic amorphous cell of about 72 metal atoms, made self-consistent at the one k-point (¼, ¼, ¼). Each run begins with a rough one in PBEsol, which in a charged cell gives a BRMIX warning, as it starts from neutral atoms. Every run is a single point at a structure that r²SCAN relaxed in our DFT code, in a cell that a learned potential had quenched. A defect's structure is a minimum from a search about one site. It needn't be the lowest there, nor its charge the stable one. Its O are matched to the perfect film's by the least movement, which also names any vacant site, and a distance from the defect is from the nearest of that site and its H. r²SCAN and LAK are meta-GGAs, and HSE06 is a screened hybrid. A quadrupole coupling, as NMR sees it, is C_Q = eQV_zz/h, where V_zz is the largest principal value in size of the electric field gradient at the nucleus, with the atoms at rest and no spin. η is that tensor's asymmetry, from 0 to 1, and near 1 the sign of C_Q means little. Phys. 116, 1328, 2018), the last good to 8%. The cores are frozen, so their polarisation is left out. The atoms described are any H, any hydroxyl's O, the nearest metal to any H on metal and, where electrons are trapped, the nearby metal or pair of metals whose spheres gain most s electrons in r²SCAN. Beside an H, those must also match the metals that hold the electrons in our DFT code. If that leaves no O or no metal, the most changed one is added, which is that within 4 Å whose 1s level the defect moves most, up or down. In, Ga and Zn count as bonded to O within 2.65, 2.35 and 2.5 Å, and to H within 2.45, 2.2 and 2.25, and H to O within 1.3. Against PySCF's r²SCAN with all electrons in 11 small molecules, the gradients at In, Ga and Zn were on average 10 to 12% too small with the usual potentials, and 2 to 4% with semicore ones, which free the next s and p shells. With either they were about 4% too small at O, and 3% too large at H. In four cells of amorphous InGaZnO₄, semicore potentials raised In's by 10%, Ga's by 9% and Zn's by 4%. No value here is corrected for that. In five defects' cells with the usual potentials, a cutoff of 600 eV or four k-points moved an element's in r²SCAN by under 1% on average. No larger cell was tried, and no second code has repeated a film. Against seven measured couplings of Zn, Ga and O in crystalline oxides and hydroxides, r²SCAN's median miss was 20%, which misses our bar of 15%, LAK's 20% and HSE06's 18%. r²SCAN's were 20 to 26% too small at three Ga, 43% at the one Zn, and up to 17% too large at three O. With semicore potentials, which we tried afterwards, its median miss was 18%. We found none at In or H, or in a film."], "members": [{"member": "cell 1, site 134, In 3 (6 O)", "r²SCAN": 328.0, "HSE06": 341.0}, {"member": "cell 1, site 86, In 0 (5 O)", "note": "Its form leaves a lasting rearrangement of the film. Its form lies over another that a wider search found at its site.", "r²SCAN": 164.0, "LAK": 164.0, "HSE06": 174.0}, {"member": "cell 1, site 90, In 16 (5 O)", "note": "Its form lies over another that a wider search found at its site.", "r²SCAN": 183.0, "LAK": 181.0, "HSE06": 195.0}, {"member": "cell 2, site 91, In 19 (5 O)", "note": "Its form leaves a lasting rearrangement of the film.", "r²SCAN": 305.0, "LAK": 303.0, "HSE06": 324.0}, {"member": "cell 3, site 73, In 23 (6 O)"}, {"member": "cell 3, site 80, In 0 (6 O)", "r²SCAN": 120.0, "LAK": 118.0, "HSE06": 127.0}, {"member": "cell 6, site 159, In 22 (5 O)", "note": "Its form leaves a lasting rearrangement of the film. Its form lies over another that a wider search found at its site.", "r²SCAN": 188.0, "LAK": 185.0, "HSE06": 198.0}, {"member": "cell 6, site 84, In 18 (5 O)", "r²SCAN": 373.0, "LAK": 370.0, "HSE06": 396.0}, {"member": "cell 8, site 118, In 12 (5 O)", "note": "Its form leaves a lasting rearrangement of the film.", "r²SCAN": 257.0, "LAK": 255.0}, {"member": "cell 8, site 164, In 0 (6 O)", "note": "Its form leaves a lasting rearrangement of the film.", "r²SCAN": 366.0, "LAK": 365.0, "HSE06": 389.0}]}, {"quantity": "the size of ¹¹⁵In's C_Q at the nearest metal to an H on metal at charge −1, in MHz", "methods_and_checks": ["Plane-wave PAW DFT in VASP 6.6.1, with the potentials In_d, Ga_d_GW, Zn, O and H, at 450 eV, in a periodic amorphous cell of about 72 metal atoms, made self-consistent at the one k-point (¼, ¼, ¼). Each run begins with a rough one in PBEsol, which in a charged cell gives a BRMIX warning, as it starts from neutral atoms. Every run is a single point at a structure that r²SCAN relaxed in our DFT code, in a cell that a learned potential had quenched. A defect's structure is a minimum from a search about one site. It needn't be the lowest there, nor its charge the stable one. Its O are matched to the perfect film's by the least movement, which also names any vacant site, and a distance from the defect is from the nearest of that site and its H. r²SCAN and LAK are meta-GGAs, and HSE06 is a screened hybrid. A quadrupole coupling, as NMR sees it, is C_Q = eQV_zz/h, where V_zz is the largest principal value in size of the electric field gradient at the nucleus, with the atoms at rest and no spin. η is that tensor's asymmetry, from 0 to 1, and near 1 the sign of C_Q means little. Phys. 116, 1328, 2018), the last good to 8%. The cores are frozen, so their polarisation is left out. The atoms described are any H, any hydroxyl's O, the nearest metal to any H on metal and, where electrons are trapped, the nearby metal or pair of metals whose spheres gain most s electrons in r²SCAN. Beside an H, those must also match the metals that hold the electrons in our DFT code. If that leaves no O or no metal, the most changed one is added, which is that within 4 Å whose 1s level the defect moves most, up or down. In, Ga and Zn count as bonded to O within 2.65, 2.35 and 2.5 Å, and to H within 2.45, 2.2 and 2.25, and H to O within 1.3. Against PySCF's r²SCAN with all electrons in 11 small molecules, the gradients at In, Ga and Zn were on average 10 to 12% too small with the usual potentials, and 2 to 4% with semicore ones, which free the next s and p shells. With either they were about 4% too small at O, and 3% too large at H. In four cells of amorphous InGaZnO₄, semicore potentials raised In's by 10%, Ga's by 9% and Zn's by 4%. No value here is corrected for that. In five defects' cells with the usual potentials, a cutoff of 600 eV or four k-points moved an element's in r²SCAN by under 1% on average. No larger cell was tried, and no second code has repeated a film. Against seven measured couplings of Zn, Ga and O in crystalline oxides and hydroxides, r²SCAN's median miss was 20%, which misses our bar of 15%, LAK's 20% and HSE06's 18%. r²SCAN's were 20 to 26% too small at three Ga, 43% at the one Zn, and up to 17% too large at three O. With semicore potentials, which we tried afterwards, its median miss was 18%. We found none at In or H, or in a film."], "members": [{"member": "cell 1, site 134, In 6 (4 O and 1 H)", "note": "Its form is of a sort that usually isn't the lowest at this charge.", "LAK": 355.0, "HSE06": 373.0}, {"member": "cell 1, site 137, In 10 (5 O and 1 H)", "note": "Its form is of a sort that usually isn't the lowest at this charge.", "r²SCAN": 101.0, "LAK": 97.0}, {"member": "cell 1, site 86, In 12 (5 O and 1 H)", "note": "Its form is of a sort that usually isn't the lowest at this charge.", "r²SCAN": 180.0, "LAK": 181.0, "HSE06": 186.0}, {"member": "cell 2, site 108, In 0 (5 O and 1 H)", "note": "Its form leaves a lasting rearrangement of the film. Its form is of a sort that usually isn't the lowest at this charge.", "r²SCAN": 133.0, "LAK": 134.0, "HSE06": 139.0}, {"member": "cell 2, site 127, In 11 (5 O and 1 H)", "note": "Its form is of a sort that usually isn't the lowest at this charge. Its form relaxes to another structure in HSE06.", "r²SCAN": 544.0, "LAK": 539.0, "HSE06": 571.0}, {"member": "cell 2, site 139, In 15 (4 O and 1 H)", "note": "Its form is of a sort that usually isn't the lowest at this charge.", "r²SCAN": 166.0, "LAK": 165.0, "HSE06": 177.0}, {"member": "cell 3, site 164, In 12 (5 O and 1 H)", "note": "Its form is of a sort that usually isn't the lowest at this charge.", "r²SCAN": 204.0, "LAK": 207.0, "HSE06": 213.0}, {"member": "cell 3, site 73, In 4 (6 O and 1 H)", "note": "Its form is of a sort that usually isn't the lowest at this charge.", "LAK": 304.0, "HSE06": 321.0}, {"member": "cell 4, site 126, In 11 (3 O and 1 H)", "note": "Its form leaves a lasting rearrangement of the film. Its form is of a sort that usually isn't the lowest at this charge.", "r²SCAN": 331.0, "LAK": 323.0, "HSE06": 347.0}, {"member": "cell 4, site 80, In 22 (5 O and 1 H)", "note": "Its form is of a sort that usually isn't the lowest at this charge.", "r²SCAN": 120.0, "HSE06": 125.0}, {"member": "cell 6, site 74, In 20 (4 O and 1 H)", "note": "Its form leaves a lasting rearrangement of the film. Its form is of a sort that usually isn't the lowest at this charge.", "r²SCAN": 68.0, "LAK": 66.0}, {"note": "Its form is of a sort that usually isn't the lowest at this charge.", "r²SCAN": 173.0, "LAK": 171.0, "HSE06": 177.0}, {"note": "Its form is of a sort that usually isn't the lowest at this charge.", "r²SCAN": 120.0, "HSE06": 126.0}, {"member": "cell 8, site 164, In 1 (4 O and 1 H)", "note": "Its form leaves a lasting rearrangement of the film. Its form is of a sort that usually isn't the lowest at this charge.", "r²SCAN": 379.0, "LAK": 374.0, "HSE06": 398.0}, {"member": "cell 8, site 84, In 13 (4 O and 1 H)", "note": "Its form leaves a lasting rearrangement of the film. Its form is of a sort that usually isn't the lowest at this charge.", "r²SCAN": 300.0, "LAK": 296.0, "HSE06": 316.0}]}, {"quantity": "the size of ¹⁷O's C_Q at a hydroxyl's O at charge −1 (with two electrons trapped on metals), in MHz", "methods_and_checks": ["Plane-wave PAW DFT in VASP 6.6.1, with the potentials In_d, Ga_d_GW, Zn, O and H, at 450 eV, in a periodic amorphous cell of about 72 metal atoms, made self-consistent at the one k-point (¼, ¼, ¼). Each run begins with a rough one in PBEsol, which in a charged cell gives a BRMIX warning, as it starts from neutral atoms. Every run is a single point at a structure that r²SCAN relaxed in our DFT code, in a cell that a learned potential had quenched. A defect's structure is a minimum from a search about one site. It needn't be the lowest there, nor its charge the stable one. Its O are matched to the perfect film's by the least movement, which also names any vacant site, and a distance from the defect is from the nearest of that site and its H. r²SCAN and LAK are meta-GGAs, and HSE06 is a screened hybrid. A quadrupole coupling, as NMR sees it, is C_Q = eQV_zz/h, where V_zz is the largest principal value in size of the electric field gradient at the nucleus, with the atoms at rest and no spin. η is that tensor's asymmetry, from 0 to 1, and near 1 the sign of C_Q means little. Phys. 116, 1328, 2018), the last good to 8%. The cores are frozen, so their polarisation is left out. The atoms described are any H, any hydroxyl's O, the nearest metal to any H on metal and, where electrons are trapped, the nearby metal or pair of metals whose spheres gain most s electrons in r²SCAN. Beside an H, those must also match the metals that hold the electrons in our DFT code. If that leaves no O or no metal, the most changed one is added, which is that within 4 Å whose 1s level the defect moves most, up or down. In, Ga and Zn count as bonded to O within 2.65, 2.35 and 2.5 Å, and to H within 2.45, 2.2 and 2.25, and H to O within 1.3. Against PySCF's r²SCAN with all electrons in 11 small molecules, the gradients at In, Ga and Zn were on average 10 to 12% too small with the usual potentials, and 2 to 4% with semicore ones, which free the next s and p shells. With either they were about 4% too small at O, and 3% too large at H. In four cells of amorphous InGaZnO₄, semicore potentials raised In's by 10%, Ga's by 9% and Zn's by 4%. No value here is corrected for that. In five defects' cells with the usual potentials, a cutoff of 600 eV or four k-points moved an element's in r²SCAN by under 1% on average. No larger cell was tried, and no second code has repeated a film. Against seven measured couplings of Zn, Ga and O in crystalline oxides and hydroxides, r²SCAN's median miss was 20%, which misses our bar of 15%, LAK's 20% and HSE06's 18%. r²SCAN's were 20 to 26% too small at three Ga, 43% at the one Zn, and up to 17% too large at three O. With semicore potentials, which we tried afterwards, its median miss was 18%. We found none at In or H, or in a film."], "members": [{"member": "cell 1, site 134, O 115 (In3)", "note": "Its form is shallow in r²SCAN, and may ionise in a larger cell. Its form is of a sort that in HSE06 is almost never as stable as charge +1, except in Ga-rich films with no In.", "r²SCAN": 5.04, "LAK": 5.28, "HSE06": 5.12}, {"member": "cell 1, site 137, O 115 (In2)", "note": "Its form leaves a lasting rearrangement of the film. Its form is of a sort that in HSE06 is almost never as stable as charge +1, except in Ga-rich films with no In.", "r²SCAN": 7.24, "LAK": 7.55, "HSE06": 7.22}, {"note": "Its form is shallow in r²SCAN, and may ionise in a larger cell. Its form is of a sort that in HSE06 is almost never as stable as charge +1, except in Ga-rich films with no In.", "r²SCAN": 5.83, "LAK": 5.72, "HSE06": 6.04}, {"member": "cell 1, site 90, O 133 (In2Ga)", "note": "Its form is of a sort that in HSE06 is almost never as stable as charge +1, except in Ga-rich films with no In.", "r²SCAN": 6.84, "LAK": 7.08, "HSE06": 6.85}, {"member": "cell 2, site 108, O 76 (In2Ga)", "note": "Its form leaves a lasting rearrangement of the film. Its form is of a sort that in HSE06 is almost never as stable as charge +1, except in Ga-rich films with no In.", "r²SCAN": 6.38, "LAK": 6.72, "HSE06": 6.33}, {"member": "cell 2, site 127, O 150 (InGaZn)", "note": "Its form is of a sort that in HSE06 is almost never as stable as charge +1, except in Ga-rich films with no In.", "r²SCAN": 5.27, "LAK": 5.63, "HSE06": 5.31}, {"member": "cell 2, site 139, O 139 (InGa)", "note": "Its form is of a sort that in HSE06 is almost never as stable as charge +1, except in Ga-rich films with no In.", "r²SCAN": 5.18, "LAK": 5.07, "HSE06": 5.33}, {"member": "cell 2, site 91, O 103 (In2Zn)", "note": "Its form leaves a lasting rearrangement of the film. Its form is of a sort that in HSE06 is almost never as stable as charge +1, except in Ga-rich films with no In.", "LAK": 4.99, "HSE06": 4.79}, {"note": "Its form is shallow in r²SCAN, and may ionise in a larger cell. Its form lies over another that a wider search found at its site. Its form is of a sort that in HSE06 is almost never as stable as charge +1, except in Ga-rich films with no In.", "r²SCAN": 4.82, "LAK": 4.7, "HSE06": 4.95}, {"member": "cell 3, site 164, O 167 (In2Zn)", "note": "Its form leaves a lasting rearrangement of the film. Its form is of a sort that in HSE06 is almost never as stable as charge +1, except in Ga-rich films with no In.", "r²SCAN": 6.18, "LAK": 6.44, "HSE06": 6.27}, {"member": "cell 3, site 73, O 89 (In2)", "note": "Its form is of a sort that in HSE06 is almost never as stable as charge +1, except in Ga-rich films with no In. Its form relaxes to another structure in HSE06.", "r²SCAN": 4.98, "LAK": 5.32, "HSE06": 4.97}, {"member": "cell 3, site 80, O 157 (InGaZn)", "note": "Its form is shallow in r²SCAN, and may ionise in a larger cell. Its form lies over another that a wider search found at its site. Its form is of a sort that in HSE06 is almost never as stable as charge +1, except in Ga-rich films with no In.", "r²SCAN": 5.12, "LAK": 5.37, "HSE06": 5.18}, {"member": "cell 4, site 114, O 104 (In2Zn)", "note": "Its form leaves a lasting rearrangement of the film. Its form is of a sort that in HSE06 is almost never as stable as charge +1, except in Ga-rich films with no In.", "r²SCAN": 6.25, "LAK": 6.67, "HSE06": 6.23}, {"member": "cell 4, site 126, O 149 (InGa)", "note": "Its form is shallow in r²SCAN, and may ionise in a larger cell. Its form leaves a lasting rearrangement of the film. Its form lies over another that a wider search found at its site. Its form is of a sort that in HSE06 is almost never as stable as charge +1, except in Ga-rich films with no In.", "r²SCAN": 5.95, "LAK": 6.02, "HSE06": 6.03}, {"member": "cell 4, site 142, O 78 (InGa)", "note": "Its form leaves a lasting rearrangement of the film. Its form is of a sort that in HSE06 is almost never as stable as charge +1, except in Ga-rich films with no In.", "r²SCAN": 7.1, "LAK": 6.97, "HSE06": 7.29}, {"member": "cell 4, site 80, O 92 (In2Ga)", "note": "Its form is shallow in r²SCAN, and may ionise in a larger cell. Its form is of a sort that in HSE06 is almost never as stable as charge +1, except in Ga-rich films with no In.", "r²SCAN": 5.21, "LAK": 5.44, "HSE06": 5.22}, {"member": "cell 5, site 118, O 161 (InGaZn)", "note": "Its form is shallow in r²SCAN, and may ionise in a larger cell. Its form lies over another that a wider search found at its site. Its form is of a sort that in HSE06 is almost never as stable as charge +1, except in Ga-rich films with no In.", "r²SCAN": 5.39, "LAK": 5.75, "HSE06": 5.38}, {"member": "cell 5, site 70, O 70 (InZn2)", "note": "Its form is shallow in r²SCAN, and may ionise in a larger cell. Its form leaves a lasting rearrangement of the film. Its form is of a sort that in HSE06 is almost never as stable as charge +1, except in Ga-rich films with no In."}, {"member": "cell 5, site 84, O 116 (In2Zn)", "note": "Its form is shallow in r²SCAN, and may ionise in a larger cell. Its form is of a sort that in HSE06 is almost never as stable as charge +1, except in Ga-rich films with no In.", "r²SCAN": 1.76, "LAK": 2.03, "HSE06": 1.85}, {"member": "cell 5, site 90, O 90 (In2Ga)", "note": "Its form is shallow in r²SCAN, and may ionise in a larger cell. Its form is of a sort that in HSE06 is almost never as stable as charge +1, except in Ga-rich films with no In.", "r²SCAN": 4.06, "HSE06": 4.05}, {"note": "Its form lies over another that a wider search found at its site. Its form is of a sort that in HSE06 is almost never as stable as charge +1, except in Ga-rich films with no In. Its form relaxes to another structure in HSE06.", "r²SCAN": 5.03, "LAK": 5.07, "HSE06": 5.15}, {"member": "cell 6, site 159, O 126 (In3)", "note": "Its form leaves a lasting rearrangement of the film. Its form is of a sort that in HSE06 is almost never as stable as charge +1, except in Ga-rich films with no In. Its form relaxes to another structure in HSE06.", "r²SCAN": 4.18, "LAK": 4.4, "HSE06": 4.22}, {"note": "Its form is of a sort that in HSE06 is almost never as stable as charge +1, except in Ga-rich films with no In.", "r²SCAN": 5.76, "LAK": 5.99, "HSE06": 5.8}, {"member": "cell 6, site 84, O 155 (InGa)", "note": "Its form is of a sort that in HSE06 is almost never as stable as charge +1, except in Ga-rich films with no In.", "r²SCAN": 6.68, "LAK": 6.53, "HSE06": 6.86}, {"note": "Its form is of a sort that in HSE06 is almost never as stable as charge +1, except in Ga-rich films with no In."}, {"note": "Its form is of a sort that in HSE06 is almost never as stable as charge +1, except in Ga-rich films with no In."}, {"note": "Its form is of a sort that in HSE06 is almost never as stable as charge +1, except in Ga-rich films with no In.", "r²SCAN": 5.2, "LAK": 5.5, "HSE06": 5.22}, {"note": "Its form leaves a lasting rearrangement of the film. Its form is of a sort that in HSE06 is almost never as stable as charge +1, except in Ga-rich films with no In."}, {"member": "cell 8, site 118, O 90 (InGaZn)", "note": "Its form leaves a lasting rearrangement of the film. Its form lies over another that a wider search found at its site. Its form is of a sort that in HSE06 is almost never as stable as charge +1, except in Ga-rich films with no In.", "r²SCAN": 5.36, "LAK": 5.74, "HSE06": 5.33}, {"member": "cell 8, site 157, O 152 (In3)", "note": "Its form leaves a lasting rearrangement of the film. Its form lies over another that a wider search found at its site. Its form is of a sort that in HSE06 is almost never as stable as charge +1, except in Ga-rich films with no In. Its form relaxes to another structure in HSE06.", "r²SCAN": 5.3, "LAK": 5.26, "HSE06": 5.39}, {"member": "cell 8, site 157, from a search of the whole cell, O 152 (In2)", "note": "Its form leaves a lasting rearrangement of the film. Its form is of a sort that in HSE06 is almost never as stable as charge +1, except in Ga-rich films with no In.", "r²SCAN": 6.6, "LAK": 6.92, "HSE06": 6.61}, {"member": "cell 8, site 164, O 146 (GaZn2)", "note": "Its form is of a sort that in HSE06 is almost never as stable as charge +1, except in Ga-rich films with no In.", "r²SCAN": 4.39, "LAK": 4.67, "HSE06": 4.45}, {"member": "cell 8, site 84, O 84 (In3)", "note": "Its form leaves a lasting rearrangement of the film. Its form is of a sort that in HSE06 is almost never as stable as charge +1, except in Ga-rich films with no In.", "LAK": 5.91, "HSE06": 5.66}]}, {"quantity": "the size of ¹⁷O's C_Q at a hydroxyl's O at charge +1, in MHz", "methods_and_checks": ["Plane-wave PAW DFT in VASP 6.6.1, with the potentials In_d, Ga_d_GW, Zn, O and H, at 450 eV, in a periodic amorphous cell of about 72 metal atoms, made self-consistent at the one k-point (¼, ¼, ¼). Each run begins with a rough one in PBEsol, which in a charged cell gives a BRMIX warning, as it starts from neutral atoms. Every run is a single point at a structure that r²SCAN relaxed in our DFT code, in a cell that a learned potential had quenched. A defect's structure is a minimum from a search about one site. It needn't be the lowest there, nor its charge the stable one. Its O are matched to the perfect film's by the least movement, which also names any vacant site, and a distance from the defect is from the nearest of that site and its H. r²SCAN and LAK are meta-GGAs, and HSE06 is a screened hybrid. A quadrupole coupling, as NMR sees it, is C_Q = eQV_zz/h, where V_zz is the largest principal value in size of the electric field gradient at the nucleus, with the atoms at rest and no spin. η is that tensor's asymmetry, from 0 to 1, and near 1 the sign of C_Q means little. Phys. 116, 1328, 2018), the last good to 8%. The cores are frozen, so their polarisation is left out. The atoms described are any H, any hydroxyl's O, the nearest metal to any H on metal and, where electrons are trapped, the nearby metal or pair of metals whose spheres gain most s electrons in r²SCAN. Beside an H, those must also match the metals that hold the electrons in our DFT code. If that leaves no O or no metal, the most changed one is added, which is that within 4 Å whose 1s level the defect moves most, up or down. In, Ga and Zn count as bonded to O within 2.65, 2.35 and 2.5 Å, and to H within 2.45, 2.2 and 2.25, and H to O within 1.3. Against PySCF's r²SCAN with all electrons in 11 small molecules, the gradients at In, Ga and Zn were on average 10 to 12% too small with the usual potentials, and 2 to 4% with semicore ones, which free the next s and p shells. With either they were about 4% too small at O, and 3% too large at H. In four cells of amorphous InGaZnO₄, semicore potentials raised In's by 10%, Ga's by 9% and Zn's by 4%. No value here is corrected for that. In five defects' cells with the usual potentials, a cutoff of 600 eV or four k-points moved an element's in r²SCAN by under 1% on average. No larger cell was tried, and no second code has repeated a film. Against seven measured couplings of Zn, Ga and O in crystalline oxides and hydroxides, r²SCAN's median miss was 20%, which misses our bar of 15%, LAK's 20% and HSE06's 18%. r²SCAN's were 20 to 26% too small at three Ga, 43% at the one Zn, and up to 17% too large at three O. With semicore potentials, which we tried afterwards, its median miss was 18%. We found none at In or H, or in a film."], "members": [{"r²SCAN": 5.96, "LAK": 6.31, "HSE06": 5.95}, {"member": "cell 1, site 137, O 89 (GaZn)", "note": "Its form leaves a lasting rearrangement of the film.", "r²SCAN": 5.89, "HSE06": 5.92}, {"member": "cell 1, site 86, O 122 (InGa)", "note": "Its form leaves a lasting rearrangement of the film. Its form lies over another that a wider search found at its site.", "r²SCAN": 5.46, "LAK": 5.3, "HSE06": 5.61}, {"member": "cell 1, site 90, O 165 (In3)", "note": "Its form lies over another that a wider search found at its site.", "r²SCAN": 5.66, "LAK": 5.95, "HSE06": 5.65}, {"member": "cell 1, site 90, from a later search, O 167 (In3)", "note": "Its form leaves a lasting rearrangement of the film.", "r²SCAN": 4.42, "LAK": 4.66, "HSE06": 4.46}, {"member": "cell 2, site 108, O 141 (GaZn)", "LAK": 5.75, "HSE06": 6.02}, {"member": "cell 2, site 127, O 127 (GaZn)", "note": "Its form leaves a lasting rearrangement of the film.", "r²SCAN": 7.32, "LAK": 7.25, "HSE06": 7.39}, {"member": "cell 2, site 139, O 99 (In2Zn)", "r²SCAN": 3.34, "LAK": 3.49, "HSE06": 3.44}, {"member": "cell 2, site 91, O 87 (In2Ga)", "note": "Its form leaves a lasting rearrangement of the film.", "LAK": 5.55, "HSE06": 5.41}, {"member": "cell 3, site 164, O 164 (InZn)", "r²SCAN": 6.64, "LAK": 6.45, "HSE06": 6.8}, {"member": "cell 3, site 80, O 121 (InGa)", "r²SCAN": 5.17, "LAK": 5.26, "HSE06": 5.3}, {"member": "cell 4, site 114, O 99 (InGa)", "note": "Its form leaves a lasting rearrangement of the film.", "r²SCAN": 5.19, "LAK": 5.02, "HSE06": 5.36}, {"member": "cell 4, site 126, O 141 (InGaZn)", "r²SCAN": 5.77, "LAK": 6.04, "HSE06": 5.79}, {"member": "cell 4, site 142, O 146 (InGaZn)", "r²SCAN": 6.03, "LAK": 6.23, "HSE06": 6.05}, {"member": "cell 4, site 80, O 92 (In2Ga)", "r²SCAN": 5.2, "HSE06": 5.18}, {"member": "cell 5, site 118, O 76 (In2Ga)", "r²SCAN": 6.57, "LAK": 6.78, "HSE06": 6.58}, {"member": "cell 5, site 70, O 70 (InZn2)", "r²SCAN": 5.05, "LAK": 5.31, "HSE06": 5.12}, {"member": "cell 5, site 84, O 150 (Ga2Zn)", "r²SCAN": 5.05, "LAK": 5.33, "HSE06": 5.07}, {"member": "cell 5, site 90, O 154 (InZn)", "note": "Its form leaves a lasting rearrangement of the film.", "r²SCAN": 5.11, "HSE06": 5.18}, {"member": "cell 6, site 159, O 126 (In2)", "note": "Its form leaves a lasting rearrangement of the film. Its form lies over another that a wider search found at its site.", "r²SCAN": 5.63, "LAK": 5.48, "HSE06": 5.82}, {"r²SCAN": 5.48, "LAK": 5.69, "HSE06": 5.54}, {"member": "cell 6, site 84, O 72 (InGa)", "r²SCAN": 6.05, "LAK": 5.85, "HSE06": 6.23}, {"r²SCAN": 5.68, "LAK": 5.99, "HSE06": 5.68}, {"member": "cell 7, site 162, O 142 (InGaZn)", "r²SCAN": 5.01, "LAK": 5.32, "HSE06": 5.0}, {"member": "cell 7, site 88, O 151 (InZn)", "r²SCAN": 6.68, "LAK": 6.49, "HSE06": 6.84}, {"member": "cell 8, site 118, O 93 (In2Zn)", "note": "Its form leaves a lasting rearrangement of the film.", "r²SCAN": 6.86, "LAK": 7.19, "HSE06": 6.82}, {"member": "cell 8, site 157, O 127 (Ga2)", "r²SCAN": 6.73, "LAK": 6.6, "HSE06": 6.87}, {"member": "cell 8, site 164, O 101 (In3)", "note": "Its form leaves a lasting rearrangement of the film.", "r²SCAN": 2.76, "LAK": 2.82, "HSE06": 2.83}, {"member": "cell 8, site 84, O 89 (InZn2)", "r²SCAN": 5.54, "LAK": 5.85, "HSE06": 5.55}]}, {"quantity": "the size of ¹⁷O's C_Q at the most changed O within 4 Å at charge −1, in MHz", "methods_and_checks": ["Plane-wave PAW DFT in VASP 6.6.1, with the potentials In_d, Ga_d_GW, Zn, O and H, at 450 eV, in a periodic amorphous cell of about 72 metal atoms, made self-consistent at the one k-point (¼, ¼, ¼). Each run begins with a rough one in PBEsol, which in a charged cell gives a BRMIX warning, as it starts from neutral atoms. Every run is a single point at a structure that r²SCAN relaxed in our DFT code, in a cell that a learned potential had quenched. A defect's structure is a minimum from a search about one site. It needn't be the lowest there, nor its charge the stable one. Its O are matched to the perfect film's by the least movement, which also names any vacant site, and a distance from the defect is from the nearest of that site and its H. r²SCAN and LAK are meta-GGAs, and HSE06 is a screened hybrid. A quadrupole coupling, as NMR sees it, is C_Q = eQV_zz/h, where V_zz is the largest principal value in size of the electric field gradient at the nucleus, with the atoms at rest and no spin. η is that tensor's asymmetry, from 0 to 1, and near 1 the sign of C_Q means little. Phys. 116, 1328, 2018), the last good to 8%. The cores are frozen, so their polarisation is left out. The atoms described are any H, any hydroxyl's O, the nearest metal to any H on metal and, where electrons are trapped, the nearby metal or pair of metals whose spheres gain most s electrons in r²SCAN. Beside an H, those must also match the metals that hold the electrons in our DFT code. If that leaves no O or no metal, the most changed one is added, which is that within 4 Å whose 1s level the defect moves most, up or down. In, Ga and Zn count as bonded to O within 2.65, 2.35 and 2.5 Å, and to H within 2.45, 2.2 and 2.25, and H to O within 1.3. Against PySCF's r²SCAN with all electrons in 11 small molecules, the gradients at In, Ga and Zn were on average 10 to 12% too small with the usual potentials, and 2 to 4% with semicore ones, which free the next s and p shells. With either they were about 4% too small at O, and 3% too large at H. In four cells of amorphous InGaZnO₄, semicore potentials raised In's by 10%, Ga's by 9% and Zn's by 4%. No value here is corrected for that. In five defects' cells with the usual potentials, a cutoff of 600 eV or four k-points moved an element's in r²SCAN by under 1% on average. No larger cell was tried, and no second code has repeated a film. Against seven measured couplings of Zn, Ga and O in crystalline oxides and hydroxides, r²SCAN's median miss was 20%, which misses our bar of 15%, LAK's 20% and HSE06's 18%. r²SCAN's were 20 to 26% too small at three Ga, 43% at the one Zn, and up to 17% too large at three O. With semicore potentials, which we tried afterwards, its median miss was 18%. We found none at In or H, or in a film."], "members": [{"member": "cell 1, site 134, O 82 (InGaZn)", "note": "Its form is of a sort that usually isn't the lowest at this charge.", "r²SCAN": 5.89, "HSE06": 6.11}, {"member": "cell 1, site 137, O 143 (InGaZn2)", "note": "Its form is of a sort that usually isn't the lowest at this charge.", "r²SCAN": 2.17, "LAK": 2.08, "HSE06": 2.22}, {"member": "cell 1, site 86, O 86 (InGa)", "note": "Its form is of a sort that usually isn't the lowest at this charge.", "r²SCAN": 4.59, "LAK": 4.32, "HSE06": 4.79}, {"member": "cell 1, site 90, O 90 (In2Ga)", "note": "Its form is of a sort that usually isn't the lowest at this charge.", "r²SCAN": 4.52, "LAK": 4.12, "HSE06": 4.77}, {"member": "cell 2, site 108, O 108 (In3Ga)", "note": "Its form leaves a lasting rearrangement of the film. Its form is of a sort that usually isn't the lowest at this charge.", "r²SCAN": 1.38, "LAK": 1.23, "HSE06": 1.54}, {"member": "cell 2, site 127, O 149 (InGa2)", "note": "Its form is of a sort that usually isn't the lowest at this charge. Its form relaxes to another structure in HSE06.", "r²SCAN": 5.9, "LAK": 5.65, "HSE06": 6.08}, {"note": "Its form is of a sort that usually isn't the lowest at this charge.", "r²SCAN": 5.05, "LAK": 4.79, "HSE06": 5.25}, {"member": "cell 2, site 91, O 103 (InGaZn)", "note": "Its form leaves a lasting rearrangement of the film. Its form is of a sort that usually isn't the lowest at this charge.", "r²SCAN": 4.46, "LAK": 4.3, "HSE06": 4.61}, {"note": "Its form is of a sort that usually isn't the lowest at this charge.", "r²SCAN": 5.25, "LAK": 4.95, "HSE06": 5.44}, {"member": "cell 3, site 164, O 167 (In2Zn)", "note": "Its form is of a sort that usually isn't the lowest at this charge.", "r²SCAN": 5.83, "LAK": 5.44, "HSE06": 6.08}, {"note": "Its form is of a sort that usually isn't the lowest at this charge.", "r²SCAN": 2.88, "LAK": 2.66, "HSE06": 3.07}, {"note": "Its form leaves a lasting rearrangement of the film. Its form is of a sort that usually isn't the lowest at this charge.", "r²SCAN": 2.77, "LAK": 2.61, "HSE06": 2.93}, {"member": "cell 4, site 114, O 99 (InGaZn)", "note": "Its form leaves a lasting rearrangement of the film. Its form is of a sort that usually isn't the lowest at this charge.", "r²SCAN": 3.96, "LAK": 3.72, "HSE06": 4.15}, {"member": "cell 4, site 126, O 91 (In3)", "note": "Its form leaves a lasting rearrangement of the film. Its form is of a sort that usually isn't the lowest at this charge.", "r²SCAN": 4.34, "LAK": 3.98, "HSE06": 4.6}, {"member": "cell 4, site 142, O 167 (In2Ga)", "note": "Its form is of a sort that usually isn't the lowest at this charge.", "r²SCAN": 5.24, "LAK": 4.91}, {"member": "cell 4, site 80, O 127 (In3)", "note": "Its form is of a sort that usually isn't the lowest at this charge.", "r²SCAN": 4.4, "LAK": 4.05, "HSE06": 4.67}, {"member": "cell 5, site 118, O 140 (InGa2)", "note": "Its form is of a sort that usually isn't the lowest at this charge.", "r²SCAN": 3.34, "LAK": 3.15, "HSE06": 3.46}, {"note": "Its form leaves a lasting rearrangement of the film. Its form is of a sort that usually isn't the lowest at this charge.", "r²SCAN": 3.32, "LAK": 3.09, "HSE06": 3.5}, {"member": "cell 5, site 84, O 141 (In2GaZn)", "note": "Its form is of a sort that usually isn't the lowest at this charge.", "r²SCAN": 2.84, "LAK": 2.71, "HSE06": 3.02}, {"member": "cell 5, site 90, O 154 (InZn2)", "note": "Its form leaves a lasting rearrangement of the film. Its form is of a sort that usually isn't the lowest at this charge.", "r²SCAN": 4.4, "LAK": 4.04, "HSE06": 4.6}, {"note": "Its form is of a sort that usually isn't the lowest at this charge.", "r²SCAN": 5.32, "LAK": 5.0, "HSE06": 5.49}, {"member": "cell 6, site 159, O 79 (In3)", "note": "Its form is of a sort that usually isn't the lowest at this charge.", "r²SCAN": 6.19, "LAK": 5.79, "HSE06": 6.42}, {"member": "cell 6, site 74, O 88 (Ga2Zn)", "note": "Its form leaves a lasting rearrangement of the film. Its form is of a sort that usually isn't the lowest at this charge.", "r²SCAN": 5.07, "LAK": 4.84, "HSE06": 5.24}, {"member": "cell 6, site 84, O 94 (In3Ga)", "note": "Its form leaves a lasting rearrangement of the film. Its form is of a sort that usually isn't the lowest at this charge.", "r²SCAN": 3.14, "LAK": 3.0, "HSE06": 3.24}, {"note": "Its form is of a sort that usually isn't the lowest at this charge.", "r²SCAN": 2.61, "LAK": 2.48, "HSE06": 2.74}, {"note": "Its form is of a sort that usually isn't the lowest at this charge.", "r²SCAN": 2.32, "LAK": 2.06, "HSE06": 2.5}, {"member": "cell 7, site 162, O 75 (Ga2)", "note": "Its form is of a sort that usually isn't the lowest at this charge.", "r²SCAN": 5.31, "LAK": 4.97, "HSE06": 5.5}, {"member": "cell 7, site 88, O 113 (Ga2Zn2)", "note": "Its form leaves a lasting rearrangement of the film. Its form is of a sort that usually isn't the lowest at this charge.", "r²SCAN": 1.68, "LAK": 1.59, "HSE06": 1.78}, {"member": "cell 8, site 118, O 118 (In3Ga)", "note": "Its form is of a sort that usually isn't the lowest at this charge.", "r²SCAN": 1.39, "LAK": 1.32, "HSE06": 1.47}, {"member": "cell 8, site 157, O 139 (InGaZn)", "note": "Its form is of a sort that usually isn't the lowest at this charge.", "r²SCAN": 3.76, "LAK": 3.53, "HSE06": 3.86}, {"member": "cell 8, site 164, O 92 (InGa2)", "note": "Its form leaves a lasting rearrangement of the film. Its form is of a sort that usually isn't the lowest at this charge.", "r²SCAN": 5.68, "LAK": 5.28, "HSE06": 5.91}, {"member": "cell 8, site 84, O 89 (InZn2)", "note": "Its form leaves a lasting rearrangement of the film. Its form is of a sort that usually isn't the lowest at this charge.", "r²SCAN": 4.5, "LAK": 4.22, "HSE06": 4.64}]}, {"quantity": "the size of ⁷¹Ga's C_Q at the most changed metal within 4 Å at charge +1, in MHz", "methods_and_checks": ["Plane-wave PAW DFT in VASP 6.6.1, with the potentials In_d, Ga_d_GW, Zn, O and H, at 450 eV, in a periodic amorphous cell of about 72 metal atoms, made self-consistent at the one k-point (¼, ¼, ¼). Each run begins with a rough one in PBEsol, which in a charged cell gives a BRMIX warning, as it starts from neutral atoms. Every run is a single point at a structure that r²SCAN relaxed in our DFT code, in a cell that a learned potential had quenched. A defect's structure is a minimum from a search about one site. It needn't be the lowest there, nor its charge the stable one. Its O are matched to the perfect film's by the least movement, which also names any vacant site, and a distance from the defect is from the nearest of that site and its H. r²SCAN and LAK are meta-GGAs, and HSE06 is a screened hybrid. A quadrupole coupling, as NMR sees it, is C_Q = eQV_zz/h, where V_zz is the largest principal value in size of the electric field gradient at the nucleus, with the atoms at rest and no spin. η is that tensor's asymmetry, from 0 to 1, and near 1 the sign of C_Q means little. Phys. 116, 1328, 2018), the last good to 8%. The cores are frozen, so their polarisation is left out. The atoms described are any H, any hydroxyl's O, the nearest metal to any H on metal and, where electrons are trapped, the nearby metal or pair of metals whose spheres gain most s electrons in r²SCAN. Beside an H, those must also match the metals that hold the electrons in our DFT code. If that leaves no O or no metal, the most changed one is added, which is that within 4 Å whose 1s level the defect moves most, up or down. In, Ga and Zn count as bonded to O within 2.65, 2.35 and 2.5 Å, and to H within 2.45, 2.2 and 2.25, and H to O within 1.3. Against PySCF's r²SCAN with all electrons in 11 small molecules, the gradients at In, Ga and Zn were on average 10 to 12% too small with the usual potentials, and 2 to 4% with semicore ones, which free the next s and p shells. With either they were about 4% too small at O, and 3% too large at H. In four cells of amorphous InGaZnO₄, semicore potentials raised In's by 10%, Ga's by 9% and Zn's by 4%. No value here is corrected for that. In five defects' cells with the usual potentials, a cutoff of 600 eV or four k-points moved an element's in r²SCAN by under 1% on average. No larger cell was tried, and no second code has repeated a film. Against seven measured couplings of Zn, Ga and O in crystalline oxides and hydroxides, r²SCAN's median miss was 20%, which misses our bar of 15%, LAK's 20% and HSE06's 18%. r²SCAN's were 20 to 26% too small at three Ga, 43% at the one Zn, and up to 17% too large at three O. With semicore potentials, which we tried afterwards, its median miss was 18%. We found none at In or H, or in a film."], "members": [{"member": "cell 1, site 137, Ga 46 (4 O)", "note": "Its form leaves a lasting rearrangement of the film.", "r²SCAN": 25.8, "LAK": 25.8, "HSE06": 26.6}, {"member": "cell 2, site 108, Ga 52 (4 O)", "r²SCAN": 31.2, "LAK": 31.5, "HSE06": 32.3}, {"member": "cell 2, site 127, Ga 35 (4 O)", "note": "Its form leaves a lasting rearrangement of the film.", "r²SCAN": 14.7, "LAK": 14.8, "HSE06": 15.2}, {"member": "cell 4, site 114, Ga 31 (4 O)", "note": "Its form leaves a lasting rearrangement of the film.", "r²SCAN": 13.4, "LAK": 13.2, "HSE06": 13.8}, {"member": "cell 4, site 126, Ga 55 (5 O)", "LAK": 16.5, "HSE06": 17.1}, {"member": "cell 4, site 142, Ga 35 (4 O)", "r²SCAN": 12.6, "LAK": 12.7, "HSE06": 13.1}, {"member": "cell 4, site 80, Ga 47 (4 O)", "r²SCAN": 39.5, "LAK": 39.8, "HSE06": 41.3}, {"member": "cell 5, site 118, Ga 29 (5 O)", "r²SCAN": 19.6, "LAK": 19.8, "HSE06": 20.2}, {"member": "cell 5, site 84, Ga 44 (5 O)", "r²SCAN": 17.8, "LAK": 18.0, "HSE06": 18.4}, {"member": "cell 7, site 162, Ga 36 (4 O)", "r²SCAN": 20.0, "LAK": 20.3, "HSE06": 21.0}, {"member": "cell 8, site 157, Ga 46 (4 O)", "LAK": 26.5}]}, {"quantity": "the size of ⁷¹Ga's C_Q at the nearest metal to an H on metal at charge −1, in MHz", "methods_and_checks": ["Plane-wave PAW DFT in VASP 6.6.1, with the potentials In_d, Ga_d_GW, Zn, O and H, at 450 eV, in a periodic amorphous cell of about 72 metal atoms, made self-consistent at the one k-point (¼, ¼, ¼). Each run begins with a rough one in PBEsol, which in a charged cell gives a BRMIX warning, as it starts from neutral atoms. Every run is a single point at a structure that r²SCAN relaxed in our DFT code, in a cell that a learned potential had quenched. A defect's structure is a minimum from a search about one site. It needn't be the lowest there, nor its charge the stable one. Its O are matched to the perfect film's by the least movement, which also names any vacant site, and a distance from the defect is from the nearest of that site and its H. r²SCAN and LAK are meta-GGAs, and HSE06 is a screened hybrid. A quadrupole coupling, as NMR sees it, is C_Q = eQV_zz/h, where V_zz is the largest principal value in size of the electric field gradient at the nucleus, with the atoms at rest and no spin. η is that tensor's asymmetry, from 0 to 1, and near 1 the sign of C_Q means little. Phys. 116, 1328, 2018), the last good to 8%. The cores are frozen, so their polarisation is left out. The atoms described are any H, any hydroxyl's O, the nearest metal to any H on metal and, where electrons are trapped, the nearby metal or pair of metals whose spheres gain most s electrons in r²SCAN. Beside an H, those must also match the metals that hold the electrons in our DFT code. If that leaves no O or no metal, the most changed one is added, which is that within 4 Å whose 1s level the defect moves most, up or down. In, Ga and Zn count as bonded to O within 2.65, 2.35 and 2.5 Å, and to H within 2.45, 2.2 and 2.25, and H to O within 1.3. Against PySCF's r²SCAN with all electrons in 11 small molecules, the gradients at In, Ga and Zn were on average 10 to 12% too small with the usual potentials, and 2 to 4% with semicore ones, which free the next s and p shells. With either they were about 4% too small at O, and 3% too large at H. In four cells of amorphous InGaZnO₄, semicore potentials raised In's by 10%, Ga's by 9% and Zn's by 4%. No value here is corrected for that. In five defects' cells with the usual potentials, a cutoff of 600 eV or four k-points moved an element's in r²SCAN by under 1% on average. No larger cell was tried, and no second code has repeated a film. Against seven measured couplings of Zn, Ga and O in crystalline oxides and hydroxides, r²SCAN's median miss was 20%, which misses our bar of 15%, LAK's 20% and HSE06's 18%. r²SCAN's were 20 to 26% too small at three Ga, 43% at the one Zn, and up to 17% too large at three O. With semicore potentials, which we tried afterwards, its median miss was 18%. We found none at In or H, or in a film."], "members": [{"member": "cell 1, site 90, Ga 49 (4 O and 1 H)", "note": "Its form is of a sort that usually isn't the lowest at this charge.", "r²SCAN": 10.8, "LAK": 10.8, "HSE06": 11.3}, {"note": "Its form is of a sort that usually isn't the lowest at this charge.", "r²SCAN": 14.4, "LAK": 14.9, "HSE06": 14.8}, {"member": "cell 3, site 80, Ga 28 (4 O and 1 H)", "note": "Its form leaves a lasting rearrangement of the film. Its form is of a sort that usually isn't the lowest at this charge.", "r²SCAN": 13.7, "LAK": 14.0, "HSE06": 14.2}, {"member": "cell 4, site 114, Ga 31 (3 O and 1 H)", "note": "Its form leaves a lasting rearrangement of the film. Its form is of a sort that usually isn't the lowest at this charge.", "r²SCAN": 17.1, "HSE06": 17.4}, {"member": "cell 4, site 142, Ga 36 (3 O and 1 H)", "note": "Its form is of a sort that usually isn't the lowest at this charge.", "r²SCAN": 15.3, "LAK": 15.1, "HSE06": 15.6}, {"member": "cell 5, site 118, Ga 41 (4 O and 1 H)", "note": "Its form is of a sort that usually isn't the lowest at this charge.", "r²SCAN": 16.9, "LAK": 17.1}, {"member": "cell 5, site 70, Ga 55 (4 O and 1 H)", "note": "Its form leaves a lasting rearrangement of the film. Its form is of a sort that usually isn't the lowest at this charge.", "r²SCAN": 29.2, "LAK": 29.2, "HSE06": 29.9}, {"note": "Its form is of a sort that usually isn't the lowest at this charge.", "r²SCAN": 15.7, "LAK": 15.8, "HSE06": 16.0}, {"member": "cell 6, site 84, Ga 36 (3 O and 1 H)", "note": "Its form leaves a lasting rearrangement of the film. Its form is of a sort that usually isn't the lowest at this charge.", "r²SCAN": 26.8, "LAK": 26.6, "HSE06": 27.4}, {"member": "cell 7, site 162, Ga 52 (4 O and 1 H)", "note": "Its form is of a sort that usually isn't the lowest at this charge.", "r²SCAN": 22.7, "LAK": 23.1}]}, {"quantity": "the size of ⁶⁷Zn's C_Q at the most changed metal within 4 Å at charge +1, in MHz", "methods_and_checks": ["Plane-wave PAW DFT in VASP 6.6.1, with the potentials In_d, Ga_d_GW, Zn, O and H, at 450 eV, in a periodic amorphous cell of about 72 metal atoms, made self-consistent at the one k-point (¼, ¼, ¼). Each run begins with a rough one in PBEsol, which in a charged cell gives a BRMIX warning, as it starts from neutral atoms. Every run is a single point at a structure that r²SCAN relaxed in our DFT code, in a cell that a learned potential had quenched. A defect's structure is a minimum from a search about one site. It needn't be the lowest there, nor its charge the stable one. Its O are matched to the perfect film's by the least movement, which also names any vacant site, and a distance from the defect is from the nearest of that site and its H. r²SCAN and LAK are meta-GGAs, and HSE06 is a screened hybrid. A quadrupole coupling, as NMR sees it, is C_Q = eQV_zz/h, where V_zz is the largest principal value in size of the electric field gradient at the nucleus, with the atoms at rest and no spin. η is that tensor's asymmetry, from 0 to 1, and near 1 the sign of C_Q means little. Phys. 116, 1328, 2018), the last good to 8%. The cores are frozen, so their polarisation is left out. The atoms described are any H, any hydroxyl's O, the nearest metal to any H on metal and, where electrons are trapped, the nearby metal or pair of metals whose spheres gain most s electrons in r²SCAN. Beside an H, those must also match the metals that hold the electrons in our DFT code. If that leaves no O or no metal, the most changed one is added, which is that within 4 Å whose 1s level the defect moves most, up or down. In, Ga and Zn count as bonded to O within 2.65, 2.35 and 2.5 Å, and to H within 2.45, 2.2 and 2.25, and H to O within 1.3. Against PySCF's r²SCAN with all electrons in 11 small molecules, the gradients at In, Ga and Zn were on average 10 to 12% too small with the usual potentials, and 2 to 4% with semicore ones, which free the next s and p shells. With either they were about 4% too small at O, and 3% too large at H. In four cells of amorphous InGaZnO₄, semicore potentials raised In's by 10%, Ga's by 9% and Zn's by 4%. No value here is corrected for that. In five defects' cells with the usual potentials, a cutoff of 600 eV or four k-points moved an element's in r²SCAN by under 1% on average. No larger cell was tried, and no second code has repeated a film. Against seven measured couplings of Zn, Ga and O in crystalline oxides and hydroxides, r²SCAN's median miss was 20%, which misses our bar of 15%, LAK's 20% and HSE06's 18%. r²SCAN's were 20 to 26% too small at three Ga, 43% at the one Zn, and up to 17% too large at three O. With semicore potentials, which we tried afterwards, its median miss was 18%. We found none at In or H, or in a film."], "members": [{"member": "cell 1, site 90, from a later search, Zn 56 (4 O)", "note": "Its form leaves a lasting rearrangement of the film.", "r²SCAN": 33.2, "LAK": 33.3, "HSE06": 34.9}, {"member": "cell 2, site 139, Zn 67 (4 O)", "r²SCAN": 19.2, "LAK": 19.6, "HSE06": 19.8}, {"member": "cell 3, site 164, Zn 69 (4 O)", "r²SCAN": 16.1, "HSE06": 16.8}, {"member": "cell 5, site 70, Zn 63 (4 O)", "r²SCAN": 22.2, "LAK": 22.5, "HSE06": 23.1}, {"member": "cell 5, site 90, Zn 60 (4 O)", "note": "Its form leaves a lasting rearrangement of the film.", "r²SCAN": 22.7, "LAK": 22.9, "HSE06": 23.8}, {"member": "cell 6, site 74, Zn 61 (4 O)", "r²SCAN": 12.6, "LAK": 12.9, "HSE06": 13.1}, {"r²SCAN": 26.7, "HSE06": 26.9}, {"member": "cell 7, site 88, Zn 62 (4 O)", "r²SCAN": 25.1, "LAK": 25.7, "HSE06": 25.4}, {"member": "cell 8, site 84, Zn 67 (4 O)", "r²SCAN": 25.9}]}, {"quantity": "the size of ⁷¹Ga's C_Q at a metal with a share of the trapped electrons at charge −1 (with two electrons trapped on metals), in MHz", "methods_and_checks": ["Plane-wave PAW DFT in VASP 6.6.1, with the potentials In_d, Ga_d_GW, Zn, O and H, at 450 eV, in a periodic amorphous cell of about 72 metal atoms, made self-consistent at the one k-point (¼, ¼, ¼). Each run begins with a rough one in PBEsol, which in a charged cell gives a BRMIX warning, as it starts from neutral atoms. Every run is a single point at a structure that r²SCAN relaxed in our DFT code, in a cell that a learned potential had quenched. A defect's structure is a minimum from a search about one site. It needn't be the lowest there, nor its charge the stable one. Its O are matched to the perfect film's by the least movement, which also names any vacant site, and a distance from the defect is from the nearest of that site and its H. r²SCAN and LAK are meta-GGAs, and HSE06 is a screened hybrid. A quadrupole coupling, as NMR sees it, is C_Q = eQV_zz/h, where V_zz is the largest principal value in size of the electric field gradient at the nucleus, with the atoms at rest and no spin. η is that tensor's asymmetry, from 0 to 1, and near 1 the sign of C_Q means little. Phys. 116, 1328, 2018), the last good to 8%. The cores are frozen, so their polarisation is left out. The atoms described are any H, any hydroxyl's O, the nearest metal to any H on metal and, where electrons are trapped, the nearby metal or pair of metals whose spheres gain most s electrons in r²SCAN. Beside an H, those must also match the metals that hold the electrons in our DFT code. If that leaves no O or no metal, the most changed one is added, which is that within 4 Å whose 1s level the defect moves most, up or down. In, Ga and Zn count as bonded to O within 2.65, 2.35 and 2.5 Å, and to H within 2.45, 2.2 and 2.25, and H to O within 1.3. Against PySCF's r²SCAN with all electrons in 11 small molecules, the gradients at In, Ga and Zn were on average 10 to 12% too small with the usual potentials, and 2 to 4% with semicore ones, which free the next s and p shells. With either they were about 4% too small at O, and 3% too large at H. In four cells of amorphous InGaZnO₄, semicore potentials raised In's by 10%, Ga's by 9% and Zn's by 4%. No value here is corrected for that. In five defects' cells with the usual potentials, a cutoff of 600 eV or four k-points moved an element's in r²SCAN by under 1% on average. No larger cell was tried, and no second code has repeated a film. Against seven measured couplings of Zn, Ga and O in crystalline oxides and hydroxides, r²SCAN's median miss was 20%, which misses our bar of 15%, LAK's 20% and HSE06's 18%. r²SCAN's were 20 to 26% too small at three Ga, 43% at the one Zn, and up to 17% too large at three O. With semicore potentials, which we tried afterwards, its median miss was 18%. We found none at In or H, or in a film."], "members": [{"member": "cell 2, site 139, Ga 34 (3 O)", "note": "Its form is of a sort that in HSE06 is almost never as stable as charge +1, except in Ga-rich films with no In.", "r²SCAN": 16.5, "LAK": 18.2, "HSE06": 17.1}, {"member": "cell 2, site 91, Ga 34 (3 O)", "note": "Its form leaves a lasting rearrangement of the film. Its form is of a sort that in HSE06 is almost never as stable as charge +1, except in Ga-rich films with no In.", "r²SCAN": 33.5, "LAK": 35.3, "HSE06": 34.9}, {"note": "Its form is shallow in r²SCAN, and may ionise in a larger cell. Its form lies over another that a wider search found at its site. Its form is of a sort that in HSE06 is almost never as stable as charge +1, except in Ga-rich films with no In.", "r²SCAN": 22.6, "LAK": 23.1, "HSE06": 23.2}, {"member": "cell 3, site 73, Ga 45 (3 O)", "note": "Its form is of a sort that in HSE06 is almost never as stable as charge +1, except in Ga-rich films with no In. Its form relaxes to another structure in HSE06.", "r²SCAN": 31.6, "LAK": 32.7, "HSE06": 32.7}, {"member": "cell 5, site 70, Ga 33 (3 O)", "note": "Its form is shallow in r²SCAN, and may ionise in a larger cell. Its form leaves a lasting rearrangement of the film. Its form is of a sort that in HSE06 is almost never as stable as charge +1, except in Ga-rich films with no In."}, {"member": "cell 5, site 84, Ga 46 (3 O)", "note": "Its form is shallow in r²SCAN, and may ionise in a larger cell. Its form is of a sort that in HSE06 is almost never as stable as charge +1, except in Ga-rich films with no In.", "r²SCAN": 22.1, "LAK": 24.2, "HSE06": 23.2}, {"note": "Its form lies over another that a wider search found at its site. Its form is of a sort that in HSE06 is almost never as stable as charge +1, except in Ga-rich films with no In. Its form relaxes to another structure in HSE06.", "r²SCAN": 14.9, "LAK": 16.7, "HSE06": 15.9}, {"member": "cell 6, site 84, Ga 36 (3 O)", "note": "Its form is of a sort that in HSE06 is almost never as stable as charge +1, except in Ga-rich films with no In.", "r²SCAN": 21.1, "LAK": 22.9, "HSE06": 22.1}, {"note": "Its form is of a sort that in HSE06 is almost never as stable as charge +1, except in Ga-rich films with no In."}, {"member": "cell 8, site 84, Ga 50 (3 O)", "note": "Its form leaves a lasting rearrangement of the film. Its form is of a sort that in HSE06 is almost never as stable as charge +1, except in Ga-rich films with no In.", "r²SCAN": 15.7, "HSE06": 16.8}]}, {"quantity": "the size of ⁶⁷Zn's C_Q at the nearest metal to an H on metal at charge −1, in MHz", "methods_and_checks": ["Plane-wave PAW DFT in VASP 6.6.1, with the potentials In_d, Ga_d_GW, Zn, O and H, at 450 eV, in a periodic amorphous cell of about 72 metal atoms, made self-consistent at the one k-point (¼, ¼, ¼). Each run begins with a rough one in PBEsol, which in a charged cell gives a BRMIX warning, as it starts from neutral atoms. Every run is a single point at a structure that r²SCAN relaxed in our DFT code, in a cell that a learned potential had quenched. A defect's structure is a minimum from a search about one site. It needn't be the lowest there, nor its charge the stable one. Its O are matched to the perfect film's by the least movement, which also names any vacant site, and a distance from the defect is from the nearest of that site and its H. r²SCAN and LAK are meta-GGAs, and HSE06 is a screened hybrid. A quadrupole coupling, as NMR sees it, is C_Q = eQV_zz/h, where V_zz is the largest principal value in size of the electric field gradient at the nucleus, with the atoms at rest and no spin. η is that tensor's asymmetry, from 0 to 1, and near 1 the sign of C_Q means little. Phys. 116, 1328, 2018), the last good to 8%. The cores are frozen, so their polarisation is left out. The atoms described are any H, any hydroxyl's O, the nearest metal to any H on metal and, where electrons are trapped, the nearby metal or pair of metals whose spheres gain most s electrons in r²SCAN. Beside an H, those must also match the metals that hold the electrons in our DFT code. If that leaves no O or no metal, the most changed one is added, which is that within 4 Å whose 1s level the defect moves most, up or down. In, Ga and Zn count as bonded to O within 2.65, 2.35 and 2.5 Å, and to H within 2.45, 2.2 and 2.25, and H to O within 1.3. Against PySCF's r²SCAN with all electrons in 11 small molecules, the gradients at In, Ga and Zn were on average 10 to 12% too small with the usual potentials, and 2 to 4% with semicore ones, which free the next s and p shells. With either they were about 4% too small at O, and 3% too large at H. In four cells of amorphous InGaZnO₄, semicore potentials raised In's by 10%, Ga's by 9% and Zn's by 4%. No value here is corrected for that. In five defects' cells with the usual potentials, a cutoff of 600 eV or four k-points moved an element's in r²SCAN by under 1% on average. No larger cell was tried, and no second code has repeated a film. Against seven measured couplings of Zn, Ga and O in crystalline oxides and hydroxides, r²SCAN's median miss was 20%, which misses our bar of 15%, LAK's 20% and HSE06's 18%. r²SCAN's were 20 to 26% too small at three Ga, 43% at the one Zn, and up to 17% too large at three O. With semicore potentials, which we tried afterwards, its median miss was 18%. We found none at In or H, or in a film."], "members": [{"member": "cell 2, site 91, Zn 68 (3 O and 1 H)", "note": "Its form leaves a lasting rearrangement of the film. Its form is of a sort that usually isn't the lowest at this charge.", "r²SCAN": 26.7, "LAK": 27.2, "HSE06": 28.4}, {"member": "cell 5, site 84, Zn 58 (5 O and 1 H)", "note": "Its form is of a sort that usually isn't the lowest at this charge.", "r²SCAN": 11.5, "LAK": 12.1, "HSE06": 12.0}, {"member": "cell 5, site 90, Zn 62 (3 O and 1 H)", "note": "Its form leaves a lasting rearrangement of the film. Its form is of a sort that usually isn't the lowest at this charge.", "r²SCAN": 15.6, "LAK": 15.8}, {"member": "cell 6, site 159, Zn 63 (2 O and 1 H)", "note": "Its form is of a sort that usually isn't the lowest at this charge.", "r²SCAN": 53.8, "LAK": 54.8, "HSE06": 54.5}, {"member": "cell 7, site 88, Zn 56 (3 O and 1 H)", "note": "Its form leaves a lasting rearrangement of the film. Its form is of a sort that usually isn't the lowest at this charge.", "r²SCAN": 16.4, "LAK": 16.6, "HSE06": 16.8}, {"member": "cell 8, site 118, Zn 59 (4 O and 1 H)", "note": "Its form is of a sort that usually isn't the lowest at this charge.", "r²SCAN": 18.2, "LAK": 18.6, "HSE06": 18.9}, {"member": "cell 8, site 157, Zn 61 (4 O and 1 H)", "note": "Its form is of a sort that usually isn't the lowest at this charge.", "r²SCAN": 10.7, "LAK": 10.7, "HSE06": 11.1}]}, {"quantity": "the size of ⁶⁷Zn's C_Q at a metal with a share of the trapped electrons at charge −1 (with two electrons trapped on metals), in MHz", "methods_and_checks": ["Plane-wave PAW DFT in VASP 6.6.1, with the potentials In_d, Ga_d_GW, Zn, O and H, at 450 eV, in a periodic amorphous cell of about 72 metal atoms, made self-consistent at the one k-point (¼, ¼, ¼). Each run begins with a rough one in PBEsol, which in a charged cell gives a BRMIX warning, as it starts from neutral atoms. Every run is a single point at a structure that r²SCAN relaxed in our DFT code, in a cell that a learned potential had quenched. A defect's structure is a minimum from a search about one site. It needn't be the lowest there, nor its charge the stable one. Its O are matched to the perfect film's by the least movement, which also names any vacant site, and a distance from the defect is from the nearest of that site and its H. r²SCAN and LAK are meta-GGAs, and HSE06 is a screened hybrid. A quadrupole coupling, as NMR sees it, is C_Q = eQV_zz/h, where V_zz is the largest principal value in size of the electric field gradient at the nucleus, with the atoms at rest and no spin. η is that tensor's asymmetry, from 0 to 1, and near 1 the sign of C_Q means little. Phys. 116, 1328, 2018), the last good to 8%. The cores are frozen, so their polarisation is left out. The atoms described are any H, any hydroxyl's O, the nearest metal to any H on metal and, where electrons are trapped, the nearby metal or pair of metals whose spheres gain most s electrons in r²SCAN. Beside an H, those must also match the metals that hold the electrons in our DFT code. If that leaves no O or no metal, the most changed one is added, which is that within 4 Å whose 1s level the defect moves most, up or down. In, Ga and Zn count as bonded to O within 2.65, 2.35 and 2.5 Å, and to H within 2.45, 2.2 and 2.25, and H to O within 1.3. Against PySCF's r²SCAN with all electrons in 11 small molecules, the gradients at In, Ga and Zn were on average 10 to 12% too small with the usual potentials, and 2 to 4% with semicore ones, which free the next s and p shells. With either they were about 4% too small at O, and 3% too large at H. In four cells of amorphous InGaZnO₄, semicore potentials raised In's by 10%, Ga's by 9% and Zn's by 4%. No value here is corrected for that. In five defects' cells with the usual potentials, a cutoff of 600 eV or four k-points moved an element's in r²SCAN by under 1% on average. No larger cell was tried, and no second code has repeated a film. Against seven measured couplings of Zn, Ga and O in crystalline oxides and hydroxides, r²SCAN's median miss was 20%, which misses our bar of 15%, LAK's 20% and HSE06's 18%. r²SCAN's were 20 to 26% too small at three Ga, 43% at the one Zn, and up to 17% too large at three O. With semicore potentials, which we tried afterwards, its median miss was 18%. We found none at In or H, or in a film."], "members": [{"member": "cell 4, site 142, Zn 62 (3 O)", "note": "Its form leaves a lasting rearrangement of the film. Its form is of a sort that in HSE06 is almost never as stable as charge +1, except in Ga-rich films with no In.", "LAK": 28.3, "HSE06": 28.2}, {"member": "cell 5, site 70, Zn 59 (3 O)", "note": "Its form is shallow in r²SCAN, and may ionise in a larger cell. Its form leaves a lasting rearrangement of the film. Its form is of a sort that in HSE06 is almost never as stable as charge +1, except in Ga-rich films with no In."}, {"member": "cell 5, site 90, Zn 61 (3 O)", "note": "Its form is shallow in r²SCAN, and may ionise in a larger cell. Its form is of a sort that in HSE06 is almost never as stable as charge +1, except in Ga-rich films with no In.", "r²SCAN": 28.1, "LAK": 29.4, "HSE06": 29.7}, {"member": "cell 5, site 90, Zn 68 (3 O)", "note": "Its form is shallow in r²SCAN, and may ionise in a larger cell. Its form is of a sort that in HSE06 is almost never as stable as charge +1, except in Ga-rich films with no In.", "r²SCAN": 30.2, "LAK": 31.3, "HSE06": 31.1}, {"member": "cell 7, site 162, Zn 66 (3 O)", "note": "Its form is of a sort that in HSE06 is almost never as stable as charge +1, except in Ga-rich films with no In.", "r²SCAN": 32.1, "LAK": 32.9}, {"member": "cell 8, site 157, Zn 56 (3 O)", "note": "Its form leaves a lasting rearrangement of the film. Its form lies over another that a wider search found at its site. Its form is of a sort that in HSE06 is almost never as stable as charge +1, except in Ga-rich films with no In. Its form relaxes to another structure in HSE06.", "r²SCAN": 6.7, "LAK": 7.4, "HSE06": 7.1}]}]}